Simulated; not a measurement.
{"material": "H in Ir at 550 K", "family": "solutes at the grain boundaries of liners, plugs and other chip metals", "design": {"metal": "Ir", "solute": "H", "kelvin": 550}, "subject": "A solute's segregation to high-angle grain boundaries of a metal", "method": "The DFT code: r²SCAN with PAW at 420 eV and Gaussian smearing of 0.2 eV, extrapolated to none, with spin where the host is Co, and a starting spin on solutes that may keep one. One solute lies in a crystal of 96 to 128 atoms, or at one of three high-angle boundaries in a periodic bicrystal of 80 to 112. The learned potential PET-OMat (or PET-MAD, for Ti, and for O and F in Co, Mo and W) picks up to four sites at each, and DFT relaxes them. The boundaries' widths, the harmonic vibrations and the thermal expansion come from such a potential. White and Coghlan's isotherm combines the sites. Each energy is corrected, from DFT's stress, for the strain that the cell would release if the grain could swell or the boundary widen. The boundary's stiffness is the potential's.", "check_against_measurements": {"summary": "No usable free energy of one solute was found measured in any of these metals, so the checks are on others. On fourteen pairs in Cu, Ni, Al, Pt and Nb, the change between two solutes was 0.28 eV off, against 0.46 for predicting no change, and on ten in Fe it was 0.55 against 0.35, mostly since P and S were 1.1 and 0.7 eV too strong, with nearly every large change in the right direction. The measured values were about 0.6 of ours, so the error grows with the strength. Four pairs in hcp metals were checked, which is too few for a verdict. Ca and Y in Mg (−0.37 and −0.25 eV) were near the −0.32 and −0.27 that we derived from single boundaries' profiles (Mouhib 2024, whose own value from the peak is about −0.16, and Robson 2016). Co and Cr in Zr were too strong by 1.2 and 0.5 eV, against tracer diffusion's −0.07 and 0 (Corvalán Moya 2007), and the cause is unchecked. In an as-grown Ru film, which needn't be at equilibrium, one impurity that segregates in our calculation wasn't enriched at the boundaries (Wang and co-workers). Nothing checks the deepest site or the added volume, and the clean boundaries' energies, which the reports print, failed a check against hot metals, by threefold in W and Mo.", "properties": {"free energy of segregation to the boundaries": {"bar": "unchecked", "least_change_taken_as_resolved": "0.7 eV"}}, "failed": {"a clean boundary's energy": "an error in a change of 0.60 in the logarithm, against a bar of 0.30 and 0.50 for predicting no change"}}, "limits": "Three ordered boundaries stand for a polycrystal's. The sites fill independently, so solutes neither attract nor repel one another, beyond their own images 5 to 10 Å away. Whether the solute would dissolve or precipitate isn't tested. A site is set aside if the boundary rebuilds around it and stays so without the solute. In the small cell one grain can slide about 1 Å towards a solute. Such sites are kept, and their number is rough. A solute with no preference comes out near −0.05 eV, since the sites that are counted can make several monolayers. The boundaries in Ti, hcp Co and Au include twins or other boundaries of low energy, since some that are more general rebuild in the potential. r²SCAN in the DFT code gives hcp Co a fault of −75 mJ/m², against a measured 27 (Korner 1983), and magnetises Pd, which is held nonmagnetic here. The causes are unchecked. A solute with spin starts from one state in each cell, and no lower one is sought. In test cells of non-magnetic metals, of which only Cu's had a grain boundary, other starts lowered none by more than 0.13 eV, except Co in Au (0.7 eV). At the twist boundaries of Ti and hcp Co, the k-mesh lacks some of the cell's symmetry along its long axis, which the DFT code may warn of. The effect wasn't measured.", "values": [{"property": "volume that one dissolved atom adds", "value": 2.617, "unit": "Å³"}, {"property": "free energy of segregation to the boundaries", "value": -0.563, "unit": "eV"}, {"property": "segregation energy at the deepest site that was calculated", "value": -0.922, "unit": "eV"}], "free_energy_of_segregation_eV_by_kelvin": {"400": -0.641, "500": -0.588, "600": -0.538, "700": -0.491, "800": -0.444, "900": -0.399}, "report": "Ir is fcc here, with a = 3.844 Å and a bulk modulus of 377 GPa.\nIn the grain, H (interstitial, 6 neighbours at 1.94–1.99 Å and the next at 3.31) changes the volume by +2.62 Å³, or +18% of one Ir atom's. The learned potential PET-OMat relaxed that cell, and r²SCAN relaxed it further.\nAnother site there (interstitial, 4 neighbours at 1.76 Å and the next at 3.20) is 0.15 eV higher.\nThe energy to move one H from the grain to each site, without vibrations, so that a negative one attracts it. The learned potential PET-OMat picked and first relaxed these sites, and r²SCAN in the DFT code relaxed them further wherever its forces asked for that. A site's number names a place in that clean boundary, and is the same for every solute in this metal. Its count can take in other sites that are nearly alike.\n  Σ5(210) tilt, clean 1.67 J/m² at 0 K:\n    -0.92 eV, counted as 6.1 sites/nm² (interstitial, 3 neighbours at 1.81–1.99 Å and the next at 2.42)\n    -0.70 eV, counted as 6.1 sites/nm² (interstitial, 3 neighbours at 1.71–1.90 Å and the next at 2.72)\n    -0.49 eV, counted as 6.1 sites/nm² (interstitial, 4 neighbours at 1.76–1.93 Å and the next at 2.91)\n  Σ9(221) tilt, clean 1.33 J/m² at 0 K:\n    -0.91 eV, counted as 9.0 sites/nm² (interstitial, with like sites only 2.72 Å apart, 2 neighbours at 1.72–1.81 Å and the next at 2.25)\n    -0.69 eV, counted as 9.0 sites/nm² (interstitial, with like sites only 2.72 Å apart, 2 neighbours at 1.76 Å and the next at 2.32)\n  Σ5(100) twist, clean 1.35 J/m² at 0 K:\n    -0.76 eV, counted as 5.4 sites/nm² (interstitial, 4 neighbours at 1.85 Å and the next at 3.17)\n    -0.58 eV, counted as 10.8 sites/nm² (interstitial, with like sites only 2.12 Å apart, 4 neighbours at 1.81–2.15 Å and the next at 2.52)\n    -0.25 eV, counted as 5.4 sites/nm² (interstitial, 6 neighbours at 1.74–2.34 Å and the next at 3.27), with an unstable mode in the potential\nTo the three boundaries together, at 550 K and a quarter of a monolayer, the free energy of segregation is -0.56 eV. It would be -0.82 without the vibrations and thermal expansion, which are the learned potential's, on the structures that it relaxed.\nThe isotherm gives every solute a lone atom's energy, even on neighbouring sites. If only every second one could fill where like sites are marked as close, and no site but those listed, the free energy would be -0.52 eV.", "cells": [{"cell": "clean grain", "k_mesh": [3, 3, 3], "energy_eV": -1290462.133238138, "stress_GPa": [[-0.0347, 0.0, 0.0], [0.0, -0.0347, -0.0], [0.0, -0.0, -0.0347]], "total_site_moment_bohr_magnetons": 0.0, "start_made_by": "the ideal lattice", "start_angstrom": {"symbols": ["Ir", "Ir", "Ir", "Ir", "Ir", "Ir", "Ir", "Ir", "Ir", "Ir", "Ir", "Ir", "Ir", "Ir", "Ir", "Ir", "Ir", "Ir", "Ir", "Ir", "Ir", "Ir", "Ir", "Ir", "Ir", "Ir", "Ir", "Ir", "Ir", "Ir", "Ir", "Ir", "Ir", "Ir", "Ir", "Ir", "Ir", "Ir", "Ir", "Ir", "Ir", "Ir", "Ir", "Ir", "Ir", "Ir", "Ir", "Ir", "Ir", "Ir", "Ir", "Ir", "Ir", "Ir", "Ir", "Ir", "Ir", "Ir", "Ir", "Ir", "Ir", "Ir", "Ir", "Ir", "Ir", "Ir", "Ir", "Ir", "Ir", "Ir", "Ir", "Ir", "Ir", "Ir", "Ir", "Ir", "Ir", "Ir", "Ir", "Ir", "Ir", "Ir", "Ir", "Ir", "Ir", "Ir", "Ir", "Ir", "Ir", "Ir", "Ir", "Ir", "Ir", "Ir", "Ir", "Ir", "Ir", "Ir", "Ir", "Ir", "Ir", "Ir", "Ir", "Ir", "Ir", "Ir", "Ir", "Ir"], "cell": [[11.5329, 0.0, 0.0], [0.0, 11.5329, 0.0], [0.0, 0.0, 11.5329]], "positions": [[0.0, 0.0, 0.0], [0.0, 1.92215, 1.92215], [1.92215, 0.0, 1.92215], [1.92215, 1.92215, 0.0], [0.0, 0.0, 3.8443], [0.0, 1.92215, 5.76645], [1.92215, 0.0, 5.76645], [1.92215, 1.92215, 3.8443], [0.0, 0.0, 7.6886], [0.0, 1.92215, 9.61075], [1.92215, 0.0, 9.61075], [1.92215, 1.92215, 7.6886], [0.0, 3.8443, 0.0], [0.0, 5.76645, 1.92215], [1.92215, 3.8443, 1.92215], [1.92215, 5.76645, 0.0], [0.0, 3.8443, 3.8443], [0.0, 5.76645, 5.76645], [1.92215, 3.8443, 5.76645], [1.92215, 5.76645, 3.8443], [0.0, 3.8443, 7.6886], [0.0, 5.76645, 9.61075], [1.92215, 3.8443, 9.61075], [1.92215, 5.76645, 7.6886], [0.0, 7.6886, 0.0], [0.0, 9.61075, 1.92215], [1.92215, 7.6886, 1.92215], [1.92215, 9.61075, 0.0], [0.0, 7.6886, 3.8443], [0.0, 9.61075, 5.76645], [1.92215, 7.6886, 5.76645], [1.92215, 9.61075, 3.8443], [0.0, 7.6886, 7.6886], [0.0, 9.61075, 9.61075], [1.92215, 7.6886, 9.61075], [1.92215, 9.61075, 7.6886], [3.8443, 0.0, 0.0], [3.8443, 1.92215, 1.92215], [5.76645, 0.0, 1.92215], [5.76645, 1.92215, 0.0], [3.8443, 0.0, 3.8443], [3.8443, 1.92215, 5.76645], [5.76645, 0.0, 5.76645], [5.76645, 1.92215, 3.8443], [3.8443, 0.0, 7.6886], [3.8443, 1.92215, 9.61075], [5.76645, 0.0, 9.61075], [5.76645, 1.92215, 7.6886], [3.8443, 3.8443, 0.0], [3.8443, 5.76645, 1.92215], [5.76645, 3.8443, 1.92215], [5.76645, 5.76645, 0.0], [3.8443, 3.8443, 3.8443], [3.8443, 5.76645, 5.76645], [5.76645, 3.8443, 5.76645], [5.76645, 5.76645, 3.8443], [3.8443, 3.8443, 7.6886], [3.8443, 5.76645, 9.61075], [5.76645, 3.8443, 9.61075], [5.76645, 5.76645, 7.6886], [3.8443, 7.6886, 0.0], [3.8443, 9.61075, 1.92215], [5.76645, 7.6886, 1.92215], [5.76645, 9.61075, 0.0], [3.8443, 7.6886, 3.8443], [3.8443, 9.61075, 5.76645], [5.76645, 7.6886, 5.76645], [5.76645, 9.61075, 3.8443], [3.8443, 7.6886, 7.6886], [3.8443, 9.61075, 9.61075], [5.76645, 7.6886, 9.61075], [5.76645, 9.61075, 7.6886], [7.6886, 0.0, 0.0], [7.6886, 1.92215, 1.92215], [9.61075, 0.0, 1.92215], [9.61075, 1.92215, 0.0], [7.6886, 0.0, 3.8443], [7.6886, 1.92215, 5.76645], [9.61075, 0.0, 5.76645], [9.61075, 1.92215, 3.8443], [7.6886, 0.0, 7.6886], [7.6886, 1.92215, 9.61075], [9.61075, 0.0, 9.61075], [9.61075, 1.92215, 7.6886], [7.6886, 3.8443, 0.0], [7.6886, 5.76645, 1.92215], [9.61075, 3.8443, 1.92215], [9.61075, 5.76645, 0.0], [7.6886, 3.8443, 3.8443], [7.6886, 5.76645, 5.76645], [9.61075, 3.8443, 5.76645], [9.61075, 5.76645, 3.8443], [7.6886, 3.8443, 7.6886], [7.6886, 5.76645, 9.61075], [9.61075, 3.8443, 9.61075], [9.61075, 5.76645, 7.6886], [7.6886, 7.6886, 0.0], [7.6886, 9.61075, 1.92215], [9.61075, 7.6886, 1.92215], [9.61075, 9.61075, 0.0], [7.6886, 7.6886, 3.8443], [7.6886, 9.61075, 5.76645], [9.61075, 7.6886, 5.76645], [9.61075, 9.61075, 3.8443], [7.6886, 7.6886, 7.6886], [7.6886, 9.61075, 9.61075], [9.61075, 7.6886, 9.61075], [9.61075, 9.61075, 7.6886]]}, "relaxed_by_dft_angstrom": {"symbols": ["Ir", "Ir", "Ir", "Ir", "Ir", "Ir", "Ir", "Ir", "Ir", "Ir", "Ir", "Ir", "Ir", "Ir", "Ir", "Ir", "Ir", "Ir", "Ir", "Ir", "Ir", "Ir", "Ir", "Ir", "Ir", "Ir", "Ir", "Ir", "Ir", "Ir", "Ir", "Ir", "Ir", "Ir", "Ir", "Ir", "Ir", "Ir", "Ir", "Ir", "Ir", "Ir", "Ir", "Ir", "Ir", "Ir", "Ir", "Ir", "Ir", "Ir", "Ir", "Ir", "Ir", "Ir", "Ir", "Ir", "Ir", "Ir", "Ir", "Ir", "Ir", "Ir", "Ir", "Ir", "Ir", "Ir", "Ir", "Ir", "Ir", "Ir", "Ir", "Ir", "Ir", "Ir", "Ir", "Ir", "Ir", "Ir", "Ir", "Ir", "Ir", "Ir", "Ir", "Ir", "Ir", "Ir", "Ir", "Ir", "Ir", "Ir", "Ir", "Ir", "Ir", "Ir", "Ir", "Ir", "Ir", "Ir", "Ir", "Ir", "Ir", "Ir", "Ir", "Ir", "Ir", "Ir", "Ir", "Ir"], "cell": [[11.5329, 0.0, 0.0], [0.0, 11.5329, 0.0], [0.0, 0.0, 11.5329]], "positions": [[-0.0, -0.0, -0.0], [-0.0, 1.92215, 1.92215], [1.92215, -0.0, 1.92215], [1.92215, 1.92215, -0.0], [-0.0, -0.0, 3.8443], [-0.0, 1.92215, 5.76645], [1.92215, -0.0, 5.76645], [1.92215, 1.92215, 3.8443], [-0.0, -0.0, 7.6886], [-0.0, 1.92215, 9.61075], [1.92215, -0.0, 9.61075], [1.92215, 1.92215, 7.6886], [-0.0, 3.8443, -0.0], [-0.0, 5.76645, 1.92215], [1.92215, 3.8443, 1.92215], [1.92215, 5.76645, -0.0], [-0.0, 3.8443, 3.8443], [-0.0, 5.76645, 5.76645], [1.92215, 3.8443, 5.76645], [1.92215, 5.76645, 3.8443], [-0.0, 3.8443, 7.6886], [-0.0, 5.76645, 9.61075], [1.92215, 3.8443, 9.61075], [1.92215, 5.76645, 7.6886], [-0.0, 7.6886, -0.0], [-0.0, 9.61075, 1.92215], [1.92215, 7.6886, 1.92215], [1.92215, 9.61075, -0.0], [-0.0, 7.6886, 3.8443], [-0.0, 9.61075, 5.76645], [1.92215, 7.6886, 5.76645], [1.92215, 9.61075, 3.8443], [-0.0, 7.6886, 7.6886], [-0.0, 9.61075, 9.61075], [1.92215, 7.6886, 9.61075], [1.92215, 9.61075, 7.6886], [3.8443, -0.0, -0.0], [3.8443, 1.92215, 1.92215], [5.76645, -0.0, 1.92215], [5.76645, 1.92215, -0.0], [3.8443, -0.0, 3.8443], [3.8443, 1.92215, 5.76645], [5.76645, -0.0, 5.76645], [5.76645, 1.92215, 3.8443], [3.8443, -0.0, 7.6886], [3.8443, 1.92215, 9.61075], [5.76645, -0.0, 9.61075], [5.76645, 1.92215, 7.6886], [3.8443, 3.8443, -0.0], [3.8443, 5.76645, 1.92215], [5.76645, 3.8443, 1.92215], [5.76645, 5.76645, -0.0], [3.8443, 3.8443, 3.8443], [3.8443, 5.76645, 5.76645], [5.76645, 3.8443, 5.76645], [5.76645, 5.76645, 3.8443], [3.8443, 3.8443, 7.6886], [3.8443, 5.76645, 9.61075], [5.76645, 3.8443, 9.61075], [5.76645, 5.76645, 7.6886], [3.8443, 7.6886, -0.0], [3.8443, 9.61075, 1.92215], [5.76645, 7.6886, 1.92215], [5.76645, 9.61075, -0.0], [3.8443, 7.6886, 3.8443], [3.8443, 9.61075, 5.76645], [5.76645, 7.6886, 5.76645], [5.76645, 9.61075, 3.8443], [3.8443, 7.6886, 7.6886], [3.8443, 9.61075, 9.61075], [5.76645, 7.6886, 9.61075], [5.76645, 9.61075, 7.6886], [7.6886, -0.0, -0.0], [7.6886, 1.92215, 1.92215], [9.61075, -0.0, 1.92215], [9.61075, 1.92215, -0.0], [7.6886, -0.0, 3.8443], [7.6886, 1.92215, 5.76645], [9.61075, -0.0, 5.76645], [9.61075, 1.92215, 3.8443], [7.6886, -0.0, 7.6886], [7.6886, 1.92215, 9.61075], [9.61075, -0.0, 9.61075], [9.61075, 1.92215, 7.6886], [7.6886, 3.8443, -0.0], [7.6886, 5.76645, 1.92215], [9.61075, 3.8443, 1.92215], [9.61075, 5.76645, -0.0], [7.6886, 3.8443, 3.8443], [7.6886, 5.76645, 5.76645], [9.61075, 3.8443, 5.76645], [9.61075, 5.76645, 3.8443], [7.6886, 3.8443, 7.6886], [7.6886, 5.76645, 9.61075], [9.61075, 3.8443, 9.61075], [9.61075, 5.76645, 7.6886], [7.6886, 7.6886, -0.0], [7.6886, 9.61075, 1.92215], [9.61075, 7.6886, 1.92215], [9.61075, 9.61075, -0.0], [7.6886, 7.6886, 3.8443], [7.6886, 9.61075, 5.76645], [9.61075, 7.6886, 5.76645], [9.61075, 9.61075, 3.8443], [7.6886, 7.6886, 7.6886], [7.6886, 9.61075, 9.61075], [9.61075, 7.6886, 9.61075], [9.61075, 9.61075, 7.6886]]}}, {"cell": "grain with one H", "site": "interstitial, 6 neighbours at 1.94–1.99 Å and the next at 3.31", "energy_from_the_grain_eV": 0.0, "k_mesh": [3, 3, 3], "energy_eV": -1290476.9760872407, "stress_GPa": [[-0.6787, -0.0, -0.0003], [-0.0, -0.678, -0.0], [-0.0003, -0.0, -0.6787]], "total_site_moment_bohr_magnetons": 0.0, "start_made_by": "relaxation in the learned potential PET-OMat", "start_angstrom": {"symbols": ["Ir", "Ir", "Ir", "Ir", "Ir", "Ir", "Ir", "Ir", "Ir", "Ir", "Ir", "Ir", "Ir", "Ir", "Ir", "Ir", "Ir", "Ir", "Ir", "Ir", "Ir", "Ir", "Ir", "Ir", "Ir", "Ir", "Ir", "Ir", "Ir", "Ir", "Ir", "Ir", "Ir", "Ir", "Ir", "Ir", "Ir", "Ir", "Ir", "Ir", "Ir", "Ir", "Ir", "Ir", "Ir", "Ir", "Ir", "Ir", "Ir", "Ir", "Ir", "Ir", "Ir", "Ir", "Ir", "Ir", "Ir", "Ir", "Ir", "Ir", "Ir", "Ir", "Ir", "Ir", "Ir", "Ir", "Ir", "Ir", "Ir", "Ir", "Ir", "Ir", "Ir", "Ir", "Ir", "Ir", "Ir", "Ir", "Ir", "Ir", "Ir", "Ir", "Ir", "Ir", "Ir", "Ir", "Ir", "Ir", "Ir", "Ir", "Ir", "Ir", "Ir", "Ir", "Ir", "Ir", "Ir", "Ir", "Ir", "Ir", "Ir", "Ir", "Ir", "Ir", "Ir", "Ir", "Ir", "Ir", "H"], "cell": [[11.5329, 0.0, 0.0], [0.0, 11.5329, 0.0], [0.0, 0.0, 11.5329]], "positions": [[-0.04408, 0.002832, 0.008383], [-0.004701, 1.92989, 1.93368], [1.920595, 0.002832, 1.973058], [1.920392, 1.973696, 0.008587], [-0.002705, 0.002832, 3.852346], [-0.000557, 1.926299, 5.772217], [1.92297, 0.002832, 5.772215], [1.922952, 1.928462, 3.85241], [-0.003746, 0.002832, 7.692156], [-0.00566, 1.930975, 9.611473], [1.92021, 0.002832, 9.564264], [1.923003, 1.92951, 7.692147], [-0.003158, 3.84933, 0.005997], [-0.0006, 5.769282, 1.929578], [1.922981, 3.84933, 1.932136], [1.922953, 5.769282, 0.006025], [0.00093, 3.848784, 3.852035], [0.001219, 5.769282, 5.772488], [1.922873, 3.846139, 5.772401], [1.922861, 5.769282, 3.849113], [0.000891, 3.84889, 7.692937], [-0.000656, 5.769282, 9.615549], [1.922937, 3.849499, 9.612811], [1.922841, 5.769282, 7.695388], [-0.003158, 7.689235, 0.005997], [-0.004701, 9.608675, 1.93368], [1.922981, 7.689235, 1.932136], [1.920392, 9.564868, 0.008587], [0.00093, 7.689781, 3.852035], [-0.000557, 9.612266, 5.772217], [1.922873, 7.692426, 5.772401], [1.922952, 9.610102, 3.85241], [0.000891, 7.689675, 7.692937], [-0.00566, 9.607589, 9.611473], [1.922937, 7.689066, 9.612811], [1.923003, 9.609055, 7.692147], [3.897614, 0.002832, 0.008768], [3.850405, 1.930975, 1.934638], [5.769722, 0.002832, 1.932724], [5.769731, 1.92951, 0.005975], [3.848618, 0.002832, 3.852494], [3.846345, 1.926308, 5.772245], [5.766558, 0.002832, 5.772411], [5.768923, 1.924822, 3.85208], [3.849535, 0.002832, 7.692172], [3.851446, 1.931976, 9.610432], [5.769706, 0.002832, 9.612343], [5.768978, 1.924728, 7.6929], [3.849067, 3.849499, 0.006042], [3.846329, 5.769282, 1.929634], [5.768941, 3.84889, 1.928087], [5.76649, 5.769282, 0.006137], [3.844835, 3.848802, 3.852048], [3.844706, 5.769282, 5.772546], [5.767534, 3.84749, 5.772451], [5.767507, 5.769282, 3.850693], [3.844828, 3.848885, 7.69294], [3.846331, 5.769282, 9.615547], [5.768938, 3.848885, 9.61705], [5.767563, 5.769282, 7.694316], [3.849067, 7.689066, 0.006042], [3.850405, 9.607589, 1.934638], [5.768941, 7.689675, 1.928087], [5.769731, 9.609055, 0.005975], [3.844835, 7.689763, 3.852048], [3.846345, 9.612257, 5.772245], [5.767534, 7.691075, 5.772451], [5.768923, 9.613743, 3.85208], [3.844828, 7.68968, 7.69294], [3.851446, 9.606589, 9.610432], [5.768938, 7.68968, 9.61705], [5.768978, 9.613836, 7.6929], [7.689663, 0.002832, 0.006008], [7.689661, 1.926299, 1.929535], [9.609533, 0.002832, 1.931683], [9.609468, 1.928462, 0.006027], [7.689512, 0.002832, 3.849107], [7.689381, 1.92464, 5.772497], [9.612771, 0.002832, 5.772366], [9.609889, 1.924834, 3.851989], [7.689468, 0.002832, 7.69532], [7.689633, 1.926308, 9.615533], [9.609384, 0.002832, 9.61326], [9.609798, 1.924822, 7.692955], [7.689477, 3.846139, 0.006105], [7.68939, 5.769282, 1.927759], [9.609843, 3.848784, 1.928048], [9.612765, 5.769282, 0.006117], [7.689443, 3.847428, 3.850641], [7.689364, 5.769282, 5.772515], [9.611237, 3.847428, 5.772436], [9.611264, 5.769282, 3.850614], [7.689427, 3.84749, 7.694345], [7.689332, 5.769282, 9.617172], [9.60983, 3.848802, 9.617043], [9.611185, 5.769282, 7.694371], [7.689477, 7.692426, 0.006105], [7.689661, 9.612266, 1.929535], [9.609843, 7.689781, 1.928048], [9.609468, 9.610102, 0.006027], [7.689443, 7.691137, 3.850641], [7.689381, 9.613924, 5.772497], [9.611237, 7.691137, 5.772436], [9.609889, 9.613731, 3.851989], [7.689427, 7.691075, 7.694345], [7.689633, 9.612257, 9.615533], [9.60983, 7.689763, 9.617043], [9.609798, 9.613743, 7.692955], [1.985406, 0.002832, -0.056428]]}, "relaxed_by_dft_angstrom": {"symbols": ["Ir", "Ir", "Ir", "Ir", "Ir", "Ir", "Ir", "Ir", "Ir", "Ir", "Ir", "Ir", "Ir", "Ir", "Ir", "Ir", "Ir", "Ir", "Ir", "Ir", "Ir", "Ir", "Ir", "Ir", "Ir", "Ir", "Ir", "Ir", "Ir", "Ir", "Ir", "Ir", "Ir", "Ir", "Ir", "Ir", "Ir", "Ir", "Ir", "Ir", "Ir", "Ir", "Ir", "Ir", "Ir", "Ir", "Ir", "Ir", "Ir", "Ir", "Ir", "Ir", "Ir", "Ir", "Ir", "Ir", "Ir", "Ir", "Ir", "Ir", "Ir", "Ir", "Ir", "Ir", "Ir", "Ir", "Ir", "Ir", "Ir", "Ir", "Ir", "Ir", "Ir", "Ir", "Ir", "Ir", "Ir", "Ir", "Ir", "Ir", "Ir", "Ir", "Ir", "Ir", "Ir", "Ir", "Ir", "Ir", "Ir", "Ir", "Ir", "Ir", "Ir", "Ir", "Ir", "Ir", "Ir", "Ir", "Ir", "Ir", "Ir", "Ir", "Ir", "Ir", "Ir", "Ir", "Ir", "Ir", "H"], "cell": [[11.5329, 0.0, 0.0], [0.0, 11.5329, 0.0], [0.0, 0.0, 11.5329]], "positions": [[-0.041012, 0.002832, 0.006703], [-0.00619, 1.931963, 1.935168], [1.922275, 0.002832, 1.96999], [1.922278, 1.968498, 0.0067], [-0.001537, 0.002832, 3.852474], [-0.000555, 1.926593, 5.772085], [1.923264, 0.002832, 5.772186], [1.923223, 1.927711, 3.85259], [-0.001939, 0.002832, 7.691561], [-0.006659, 1.932395, 9.609347], [1.92226, 0.002832, 9.571536], [1.923204, 1.928159, 7.691387], [-0.001747, 3.849728, 0.005755], [-0.000504, 5.769282, 1.929482], [1.923223, 3.849728, 1.930725], [1.923266, 5.769282, 0.005712], [0.000817, 3.848883, 3.851801], [0.001597, 5.769282, 5.77219], [1.923166, 3.845948, 5.772113], [1.923169, 5.769282, 3.848779], [0.000825, 3.848937, 7.692557], [-0.000568, 5.769282, 9.614892], [1.923214, 3.849983, 9.613464], [1.923167, 5.769282, 7.695497], [-0.001747, 7.688837, 0.005755], [-0.00619, 9.606602, 1.935168], [1.923223, 7.688837, 1.930725], [1.922278, 9.570067, 0.0067], [0.000817, 7.689681, 3.851801], [-0.000555, 9.611971, 5.772085], [1.923166, 7.692616, 5.772113], [1.923223, 9.610854, 3.85259], [0.000825, 7.689627, 7.692557], [-0.006659, 9.60617, 9.609347], [1.923214, 7.688581, 9.613464], [1.923204, 9.610405, 7.691387], [3.890342, 0.002832, 0.006718], [3.852531, 1.932395, 1.935637], [5.770318, 0.002832, 1.930917], [5.770491, 1.928159, 0.005774], [3.848164, 0.002832, 3.852681], [3.847027, 1.926653, 5.772079], [5.766381, 0.002832, 5.772125], [5.769254, 1.925192, 3.851789], [3.848647, 0.002832, 7.691251], [3.852835, 1.932721, 9.609043], [5.770627, 0.002832, 9.613231], [5.76928, 1.925208, 7.692598], [3.848414, 3.849983, 0.005764], [3.846986, 5.769282, 1.929546], [5.769321, 3.848937, 1.928153], [5.766381, 5.769282, 0.005811], [3.845556, 3.8488, 3.851716], [3.844715, 5.769282, 5.772196], [5.767952, 3.847607, 5.772199], [5.767955, 5.769282, 3.850594], [3.845554, 3.848825, 7.69267], [3.847047, 5.769282, 9.614831], [5.769209, 3.848825, 9.616324], [5.767954, 5.769282, 7.693924], [3.848414, 7.688581, 0.005764], [3.852531, 9.60617, 1.935637], [5.769321, 7.689627, 1.928153], [5.770491, 9.610405, 0.005774], [3.845556, 7.689765, 3.851716], [3.847027, 9.611911, 5.772079], [5.767952, 7.690957, 5.772199], [5.769254, 9.613372, 3.851789], [3.845554, 7.689739, 7.69267], [3.852835, 9.605844, 9.609043], [5.769209, 7.689739, 9.616324], [5.76928, 9.613357, 7.692598], [7.689693, 0.002832, 0.005714], [7.689793, 1.926593, 1.929533], [9.609404, 0.002832, 1.930515], [9.609288, 1.927711, 0.005755], [7.689771, 0.002832, 3.848788], [7.689685, 1.924379, 5.772194], [9.61309, 0.002832, 5.772107], [9.61014, 1.925197, 3.851738], [7.689753, 0.002832, 7.695497], [7.6898, 1.926653, 9.614851], [9.609197, 0.002832, 9.613714], [9.610089, 1.925192, 7.692625], [7.689765, 3.845948, 0.005812], [7.689689, 5.769282, 1.927382], [9.610077, 3.848883, 1.928161], [9.613099, 5.769282, 0.00581], [7.689684, 3.847595, 3.850583], [7.689665, 5.769282, 5.772213], [9.611295, 3.847595, 5.772194], [9.611307, 5.769282, 3.850571], [7.689679, 3.847607, 7.693926], [7.689682, 5.769282, 9.617163], [9.610162, 3.8488, 9.616322], [9.611285, 5.769282, 7.693923], [7.689765, 7.692616, 0.005812], [7.689793, 9.611971, 1.929533], [9.610077, 7.689681, 1.928161], [9.609288, 9.610854, 0.005755], [7.689684, 7.69097, 3.850583], [7.689685, 9.614185, 5.772194], [9.611295, 7.69097, 5.772194], [9.61014, 9.613368, 3.851738], [7.689679, 7.690957, 7.693926], [7.6898, 9.611911, 9.614851], [9.610162, 7.689765, 9.616322], [9.610089, 9.613372, 7.692625], [1.953506, 0.002832, -0.024528]]}}, {"cell": "grain with one H", "site": "interstitial, 4 neighbours at 1.76 Å and the next at 3.20", "energy_from_the_grain_eV": 0.154, "k_mesh": [3, 3, 3], "energy_eV": -1290476.816888088, "stress_GPa": [[-0.9493, -0.0, -0.0], [-0.0, -0.9493, 0.0], [-0.0, 0.0, -0.9493]], "total_site_moment_bohr_magnetons": 0.0, "start_made_by": "relaxation in the learned potential PET-OMat", "start_angstrom": {"symbols": ["Ir", "Ir", "Ir", "Ir", "Ir", "Ir", "Ir", "Ir", "Ir", "Ir", "Ir", "Ir", "Ir", "Ir", "Ir", "Ir", "Ir", "Ir", "Ir", "Ir", "Ir", "Ir", "Ir", "Ir", "Ir", "Ir", "Ir", "Ir", "Ir", "Ir", "Ir", "Ir", "Ir", "Ir", "Ir", "Ir", "Ir", "Ir", "Ir", "Ir", "Ir", "Ir", "Ir", "Ir", "Ir", "Ir", "Ir", "Ir", "Ir", "Ir", "Ir", "Ir", "Ir", "Ir", "Ir", "Ir", "Ir", "Ir", "Ir", "Ir", "Ir", "Ir", "Ir", "Ir", "Ir", "Ir", "Ir", "Ir", "Ir", "Ir", "Ir", "Ir", "Ir", "Ir", "Ir", "Ir", "Ir", "Ir", "Ir", "Ir", "Ir", "Ir", "Ir", "Ir", "Ir", "Ir", "Ir", "Ir", "Ir", "Ir", "Ir", "Ir", "Ir", "Ir", "Ir", "Ir", "Ir", "Ir", "Ir", "Ir", "Ir", "Ir", "Ir", "Ir", "Ir", "Ir", "Ir", "Ir", "H"], "cell": [[11.5329, 0.0, 0.0], [0.0, 11.5329, 0.0], [0.0, 0.0, 11.5329]], "positions": [[-0.060237, -0.058764, -0.056132], [-0.060237, 1.986576, 1.989209], [1.985104, -0.058764, 1.989209], [1.985104, 1.986576, -0.056132], [-0.001772, -0.0003, 3.855082], [0.00132, 1.92502, 5.773499], [1.923548, 0.002792, 5.773499], [1.926639, 1.928112, 3.855082], [0.00132, 0.002792, 7.692477], [-0.001772, 1.928112, 9.610894], [1.926639, -0.0003, 9.610894], [1.923548, 1.92502, 7.692477], [-0.001772, 3.85245, 0.002333], [0.00132, 5.770867, 1.927652], [1.926639, 3.85245, 1.930744], [1.923548, 5.770867, 0.005424], [0.003573, 3.85864, 3.861272], [0.000898, 5.769006, 5.771638], [1.923901, 3.8487, 5.773842], [1.923901, 5.771209, 3.851332], [0.000967, 3.8487, 7.692135], [0.000967, 5.771209, 9.614644], [1.921295, 3.85864, 9.604704], [1.923969, 5.769006, 7.694338], [0.00132, 7.689845, 0.005424], [-0.001772, 9.608262, 1.930744], [1.923548, 7.689845, 1.927652], [1.926639, 9.608262, 0.002333], [0.000967, 7.689503, 3.851332], [0.000967, 9.612012, 5.773842], [1.923969, 7.691706, 5.771638], [1.921295, 9.602072, 3.861272], [0.000898, 7.691706, 7.694338], [0.003573, 9.602072, 9.604704], [1.923901, 7.689503, 9.614644], [1.923901, 9.612012, 7.692135], [3.850978, -0.0003, 0.002333], [3.850978, 1.928112, 1.930744], [5.769395, 0.002792, 1.927652], [5.769395, 1.92502, 0.005424], [3.857168, 0.005045, 3.861272], [3.847228, 1.925373, 5.773842], [5.767534, 0.00237, 5.771638], [5.769737, 1.925373, 3.851332], [3.847228, 0.002439, 7.692135], [3.857168, 1.922767, 9.604704], [5.769737, 0.002439, 9.614644], [5.767534, 1.925442, 7.694338], [3.857168, 3.85864, 0.007677], [3.847228, 5.771209, 1.928005], [5.769737, 3.8487, 1.928005], [5.767534, 5.769006, 0.005003], [3.845532, 3.847004, 3.849636], [3.845547, 5.769595, 5.772227], [5.768123, 3.847019, 5.772227], [5.768123, 5.769595, 3.849651], [3.847247, 3.848719, 7.690306], [3.847247, 5.773038, 9.614625], [5.771566, 3.848719, 9.614625], [5.768186, 5.769658, 7.693686], [3.847228, 7.689503, 0.005071], [3.857168, 9.602072, 1.925399], [5.767534, 7.691706, 1.928074], [5.769737, 9.612012, 0.005071], [3.847247, 7.687674, 3.851351], [3.847247, 9.611993, 5.77567], [5.768186, 7.691054, 5.772291], [5.771566, 9.611993, 3.851351], [3.845547, 7.691117, 7.693749], [3.845532, 9.613708, 9.61634], [5.768123, 7.691117, 9.616325], [5.768123, 9.613693, 7.693749], [7.688373, 0.002792, 0.005424], [7.688373, 1.92502, 1.927652], [9.60679, -0.0003, 1.930744], [9.60679, 1.928112, 0.002333], [7.68803, 0.002439, 3.851332], [7.690234, 1.925442, 5.771638], [9.61054, 0.002439, 5.773842], [9.6006, 1.922767, 3.861272], [7.690234, 0.00237, 7.694338], [7.68803, 1.925373, 9.614644], [9.6006, 0.005045, 9.604704], [9.61054, 1.925373, 7.692135], [7.68803, 3.8487, 0.005071], [7.690234, 5.769006, 1.928074], [9.6006, 3.85864, 1.925399], [9.61054, 5.771209, 0.005071], [7.686202, 3.848719, 3.851351], [7.689581, 5.769658, 5.772291], [9.610521, 3.848719, 5.77567], [9.610521, 5.773038, 3.851351], [7.689645, 3.847019, 7.693749], [7.689645, 5.769595, 9.616325], [9.612236, 3.847004, 9.61634], [9.612221, 5.769595, 7.693749], [7.690234, 7.691706, 0.005003], [7.68803, 9.612012, 1.928005], [9.61054, 7.689503, 1.928005], [9.6006, 9.602072, 0.007677], [7.689645, 7.691117, 3.849651], [7.689645, 9.613693, 5.772227], [9.612221, 7.691117, 5.772227], [9.612236, 9.613708, 3.849636], [7.689581, 7.691054, 7.693686], [7.686202, 9.611993, 9.614625], [9.610521, 7.687674, 9.614625], [9.610521, 9.611993, 7.690306], [0.962434, 0.963906, 0.966538]]}, "relaxed_by_dft_angstrom": {"symbols": ["Ir", "Ir", "Ir", "Ir", "Ir", "Ir", "Ir", "Ir", "Ir", "Ir", "Ir", "Ir", "Ir", "Ir", "Ir", "Ir", "Ir", "Ir", "Ir", "Ir", "Ir", "Ir", "Ir", "Ir", "Ir", "Ir", "Ir", "Ir", "Ir", "Ir", "Ir", "Ir", "Ir", "Ir", "Ir", "Ir", "Ir", "Ir", "Ir", "Ir", "Ir", "Ir", "Ir", "Ir", "Ir", "Ir", "Ir", "Ir", "Ir", "Ir", "Ir", "Ir", "Ir", "Ir", "Ir", "Ir", "Ir", "Ir", "Ir", "Ir", "Ir", "Ir", "Ir", "Ir", "Ir", "Ir", "Ir", "Ir", "Ir", "Ir", "Ir", "Ir", "Ir", "Ir", "Ir", "Ir", "Ir", "Ir", "Ir", "Ir", "Ir", "Ir", "Ir", "Ir", "Ir", "Ir", "Ir", "Ir", "Ir", "Ir", "Ir", "Ir", "Ir", "Ir", "Ir", "Ir", "Ir", "Ir", "Ir", "Ir", "Ir", "Ir", "Ir", "Ir", "Ir", "Ir", "Ir", "Ir", "H"], "cell": [[11.5329, 0.0, 0.0], [0.0, 11.5329, 0.0], [0.0, 0.0, 11.5329]], "positions": [[-0.056274, -0.054802, -0.05217], [-0.056274, 1.982614, 1.985246], [1.981142, -0.054802, 1.985246], [1.981142, 1.982614, -0.05217], [-0.001586, -0.000114, 3.856761], [0.001033, 1.925307, 5.773737], [1.923835, 0.002505, 5.773737], [1.926454, 1.927926, 3.856761], [0.001033, 0.002505, 7.692239], [-0.001586, 1.927926, 9.609215], [1.926454, -0.000114, 9.609215], [1.923835, 1.925307, 7.692239], [-0.001586, 3.854129, 0.002518], [0.001033, 5.771105, 1.927939], [1.926454, 3.854129, 1.930558], [1.923835, 5.771105, 0.005137], [0.001637, 3.858237, 3.860869], [0.000818, 5.769749, 5.772381], [1.924078, 3.84812, 5.773293], [1.924078, 5.770661, 3.850753], [0.000789, 3.84812, 7.692683], [0.000789, 5.770661, 9.615224], [1.92323, 3.858237, 9.605107], [1.92405, 5.769749, 7.693595], [0.001033, 7.689607, 0.005137], [-0.001586, 9.606583, 1.930558], [1.923835, 7.689607, 1.927939], [1.926454, 9.606583, 0.002518], [0.000789, 7.690051, 3.850753], [0.000789, 9.612592, 5.773293], [1.92405, 7.690963, 5.772381], [1.92323, 9.602475, 3.860869], [0.000818, 7.690963, 7.693595], [0.001637, 9.602475, 9.605107], [1.924078, 7.690051, 9.615224], [1.924078, 9.612592, 7.692683], [3.852657, -0.000114, 0.002518], [3.852657, 1.927926, 1.930558], [5.769633, 0.002505, 1.927939], [5.769633, 1.925307, 0.005137], [3.856765, 0.003109, 3.860869], [3.846648, 1.92555, 5.773293], [5.768277, 0.00229, 5.772381], [5.769189, 1.92555, 3.850753], [3.846648, 0.002262, 7.692683], [3.856765, 1.924703, 9.605107], [5.769189, 0.002262, 9.615224], [5.768277, 1.925522, 7.693595], [3.856765, 3.858237, 0.005742], [3.846648, 5.770661, 1.928183], [5.769189, 3.84812, 1.928183], [5.768277, 5.769749, 0.004922], [3.846345, 3.847817, 3.850449], [3.845721, 5.769563, 5.772195], [5.768091, 3.847193, 5.772195], [5.768091, 5.769563, 3.849825], [3.847441, 3.848913, 7.690425], [3.847441, 5.772919, 9.614431], [5.771447, 3.848913, 9.614431], [5.768633, 5.770106, 7.693239], [3.846648, 7.690051, 0.004894], [3.856765, 9.602475, 1.927335], [5.768277, 7.690963, 1.928154], [5.769189, 9.612592, 0.004894], [3.847441, 7.687793, 3.851545], [3.847441, 9.611799, 5.775551], [5.768633, 7.690606, 5.772738], [5.771447, 9.611799, 3.851545], [3.845721, 7.691149, 7.693781], [3.846345, 9.612895, 9.615527], [5.768091, 7.691149, 9.616151], [5.768091, 9.613519, 7.693781], [7.688135, 0.002505, 0.005137], [7.688135, 1.925307, 1.927939], [9.605111, -0.000114, 1.930558], [9.605111, 1.927926, 0.002518], [7.688579, 0.002262, 3.850753], [7.689491, 1.925522, 5.772381], [9.611119, 0.002262, 5.773293], [9.601003, 1.924703, 3.860869], [7.689491, 0.00229, 7.693595], [7.688579, 1.92555, 9.615224], [9.601003, 0.003109, 9.605107], [9.611119, 1.92555, 7.692683], [7.688579, 3.84812, 0.004894], [7.689491, 5.769749, 1.928154], [9.601003, 3.858237, 1.927335], [9.611119, 5.770661, 0.004894], [7.686321, 3.848913, 3.851545], [7.689134, 5.770106, 5.772738], [9.610327, 3.848913, 5.775551], [9.610327, 5.772919, 3.851545], [7.689677, 3.847193, 7.693781], [7.689677, 5.769563, 9.616151], [9.611423, 3.847817, 9.615527], [9.612047, 5.769563, 7.693781], [7.689491, 7.690963, 0.004922], [7.688579, 9.612592, 1.928183], [9.611119, 7.690051, 1.928183], [9.601003, 9.602475, 0.005742], [7.689677, 7.691149, 3.849825], [7.689677, 9.613519, 5.772195], [9.612047, 7.691149, 5.772195], [9.611423, 9.612895, 3.850449], [7.689134, 7.690606, 7.693239], [7.686321, 9.611799, 9.614431], [9.610327, 7.687793, 9.614431], [9.610327, 9.611799, 7.690425], [0.962434, 0.963906, 0.966538]]}}, {"cell": "clean Σ5(210) tilt boundary", "k_mesh": [4, 4, 2], "energy_eV": -1051473.5005912539, "stress_GPa": [[4.3526, 0.0093, -0.1325], [0.0093, 4.9771, -0.5506], [-0.1325, -0.5506, -0.8542]], "total_site_moment_bohr_magnetons": 0.0, "start_made_by": "relaxation in the learned potential PET-OMat", "start_angstrom": {"symbols": ["Ir", "Ir", "Ir", "Ir", "Ir", "Ir", "Ir", "Ir", "Ir", "Ir", "Ir", "Ir", "Ir", "Ir", "Ir", "Ir", "Ir", "Ir", "Ir", "Ir", "Ir", "Ir", "Ir", "Ir", "Ir", "Ir", "Ir", "Ir", "Ir", "Ir", "Ir", "Ir", "Ir", "Ir", "Ir", "Ir", "Ir", "Ir", "Ir", "Ir", "Ir", "Ir", "Ir", "Ir", "Ir", "Ir", "Ir", "Ir", "Ir", "Ir", "Ir", "Ir", "Ir", "Ir", "Ir", "Ir", "Ir", "Ir", "Ir", "Ir", "Ir", "Ir", "Ir", "Ir", "Ir", "Ir", "Ir", "Ir", "Ir", "Ir", "Ir", "Ir", "Ir", "Ir", "Ir", "Ir", "Ir", "Ir", "Ir", "Ir", "Ir", "Ir", "Ir", "Ir", "Ir", "Ir", "Ir", "Ir"], "cell": [[7.6886, 0.0, 0.0], [0.0, 8.596116, 0.0], [1.890114, -0.787977, 19.69206]], "positions": [[5.745089, 3.503248, 15.555771], [5.747424, 0.955729, 16.19717], [3.823644, 2.66085, 17.117439], [3.823365, 0.11737, 18.029207], [5.74536, 1.806899, 18.804414], [9.588914, -0.77176, 19.70333], [1.931605, 1.735617, 0.910186], [3.853599, 3.425146, 1.685393], [3.85332, 0.881667, 2.597161], [1.929541, 2.586787, 3.51743], [1.931875, 0.039269, 4.158829], [3.830864, 1.742707, 14.346239], [5.760221, 3.463011, 13.145209], [1.914911, 0.926556, 12.472252], [3.837182, 2.613787, 11.614304], [3.838353, 0.076797, 10.681749], [1.916332, 1.771258, 9.8573], [3.838612, 3.46572, 9.032851], [3.839782, 0.92873, 8.100296], [5.762053, 2.61596, 7.242348], [1.916743, 0.079505, 6.569391], [3.8461, 1.79981, 5.368361], [7.667239, 7.801306, 15.555771], [7.669574, 5.253787, 16.19717], [5.745794, 6.958908, 17.117439], [5.745515, 4.415428, 18.029207], [7.66751, 6.104957, 18.804414], [3.822464, 3.526299, 19.70333], [3.853755, 6.033675, 0.910186], [5.775749, 7.723204, 1.685393], [5.77547, 5.179725, 2.597161], [3.851691, 6.884845, 3.51743], [3.854025, 4.337327, 4.158829], [5.753014, 6.040765, 14.346239], [7.682371, 7.761069, 13.145209], [3.837061, 5.224614, 12.472252], [5.759332, 6.911845, 11.614304], [5.760503, 4.374855, 10.681749], [3.838482, 6.069316, 9.8573], [5.760762, 7.763778, 9.032851], [5.761932, 5.226788, 8.100296], [7.684203, 6.914018, 7.242348], [3.838893, 4.377563, 6.569391], [5.76825, 6.097868, 5.368361], [1.900789, 3.503248, 15.555771], [1.903124, 0.955729, 16.19717], [7.667944, 2.66085, 17.117439], [7.667665, 0.11737, 18.029207], [1.90106, 1.806899, 18.804414], [5.744614, -0.77176, 19.70333], [5.775905, 1.735617, 0.910186], [7.697899, 3.425146, 1.685393], [7.69762, 0.881667, 2.597161], [5.773841, 2.586787, 3.51743], [5.776175, 0.039269, 4.158829], [7.675164, 1.742707, 14.346239], [1.915921, 3.463011, 13.145209], [5.759211, 0.926556, 12.472252], [7.681482, 2.613787, 11.614304], [7.682653, 0.076797, 10.681749], [5.760632, 1.771258, 9.8573], [7.682912, 3.46572, 9.032851], [7.684082, 0.92873, 8.100296], [1.917753, 2.61596, 7.242348], [5.761043, 0.079505, 6.569391], [7.6904, 1.79981, 5.368361], [3.822939, 7.801306, 15.555771], [3.825274, 5.253787, 16.19717], [1.901494, 6.958908, 17.117439], [1.901215, 4.415428, 18.029207], [3.82321, 6.104957, 18.804414], [7.666764, 3.526299, 19.70333], [7.698055, 6.033675, 0.910186], [1.931449, 7.723204, 1.685393], [1.93117, 5.179725, 2.597161], [7.695991, 6.884845, 3.51743], [7.698325, 4.337327, 4.158829], [1.908714, 6.040765, 14.346239], [3.838071, 7.761069, 13.145209], [7.681361, 5.224614, 12.472252], [1.915032, 6.911845, 11.614304], [1.916203, 4.374855, 10.681749], [7.682782, 6.069316, 9.8573], [1.916462, 7.763778, 9.032851], [1.917632, 5.226788, 8.100296], [3.839903, 6.914018, 7.242348], [7.683193, 4.377563, 6.569391], [1.92395, 6.097868, 5.368361]]}, "relaxed_by_dft_angstrom": {"symbols": ["Ir", "Ir", "Ir", "Ir", "Ir", "Ir", "Ir", "Ir", "Ir", "Ir", "Ir", "Ir", "Ir", "Ir", "Ir", "Ir", "Ir", "Ir", "Ir", "Ir", "Ir", "Ir", "Ir", "Ir", "Ir", "Ir", "Ir", "Ir", "Ir", "Ir", "Ir", "Ir", "Ir", "Ir", "Ir", "Ir", "Ir", "Ir", "Ir", "Ir", "Ir", "Ir", "Ir", "Ir", "Ir", "Ir", "Ir", "Ir", "Ir", "Ir", "Ir", "Ir", "Ir", "Ir", "Ir", "Ir", "Ir", "Ir", "Ir", "Ir", "Ir", "Ir", "Ir", "Ir", "Ir", "Ir", "Ir", "Ir", "Ir", "Ir", "Ir", "Ir", "Ir", "Ir", "Ir", "Ir", "Ir", "Ir", "Ir", "Ir", "Ir", "Ir", "Ir", "Ir", "Ir", "Ir", "Ir", "Ir"], "cell": [[7.6886, 0.0, 0.0], [0.0, 8.596116, 0.0], [1.890114, -0.787977, 19.69206]], "positions": [[5.74507, 3.507151, 15.552543], [5.747005, 0.956034, 16.211395], [3.823816, 2.675228, 17.130633], [3.823173, 0.119091, 18.03017], [5.745044, 1.812595, 18.803664], [9.588914, -0.771759, 19.70333], [1.93192, 1.729922, 0.910936], [3.853791, 3.423425, 1.68443], [3.853148, 0.867288, 2.583967], [1.929959, 2.586482, 3.503205], [1.931894, 0.035366, 4.162057], [3.831095, 1.735178, 14.336162], [5.760134, 3.450643, 13.148311], [1.9144, 0.919624, 12.457436], [3.837119, 2.622709, 11.604818], [3.838188, 0.066675, 10.683471], [1.916332, 1.771258, 9.8573], [3.838776, 3.475842, 9.031129], [3.839846, 0.919807, 8.109782], [5.762564, 2.622892, 7.257164], [1.91683, 0.091873, 6.566289], [3.84587, 1.807338, 5.378438], [7.66722, 7.805209, 15.552543], [7.669155, 5.254092, 16.211395], [5.745966, 6.973286, 17.130633], [5.745323, 4.417149, 18.03017], [7.667194, 6.110653, 18.803664], [3.822464, 3.526299, 19.70333], [3.85407, 6.02798, 0.910936], [5.775941, 7.721483, 1.68443], [5.775298, 5.165346, 2.583967], [3.852109, 6.88454, 3.503205], [3.854044, 4.333424, 4.162057], [5.753245, 6.033236, 14.336162], [7.682284, 7.748701, 13.148311], [3.83655, 5.217682, 12.457436], [5.759269, 6.920767, 11.604818], [5.760338, 4.364733, 10.683471], [3.838482, 6.069316, 9.8573], [5.760926, 7.7739, 9.031129], [5.761996, 5.217865, 8.109782], [7.684714, 6.92095, 7.257164], [3.83898, 4.389931, 6.566289], [5.76802, 6.105396, 5.378438], [1.90077, 3.507151, 15.552543], [1.902705, 0.956034, 16.211395], [7.668116, 2.675228, 17.130633], [7.667473, 0.119091, 18.03017], [1.900744, 1.812595, 18.803664], [5.744614, -0.771759, 19.70333], [5.77622, 1.729922, 0.910936], [7.698091, 3.423425, 1.68443], [7.697448, 0.867288, 2.583967], [5.774259, 2.586482, 3.503205], [5.776194, 0.035366, 4.162057], [7.675395, 1.735178, 14.336162], [1.915834, 3.450643, 13.148311], [5.7587, 0.919624, 12.457436], [7.681419, 2.622709, 11.604818], [7.682488, 0.066675, 10.683471], [5.760632, 1.771258, 9.8573], [7.683076, 3.475842, 9.031129], [7.684146, 0.919807, 8.109782], [1.918264, 2.622892, 7.257164], [5.76113, 0.091873, 6.566289], [7.69017, 1.807338, 5.378438], [3.82292, 7.805209, 15.552543], [3.824855, 5.254092, 16.211395], [1.901666, 6.973286, 17.130633], [1.901023, 4.417149, 18.03017], [3.822894, 6.110653, 18.803664], [7.666764, 3.526299, 19.70333], [7.69837, 6.02798, 0.910936], [1.931641, 7.721483, 1.68443], [1.930998, 5.165346, 2.583967], [7.696409, 6.88454, 3.503205], [7.698344, 4.333424, 4.162057], [1.908945, 6.033236, 14.336162], [3.837984, 7.748701, 13.148311], [7.68085, 5.217682, 12.457436], [1.914969, 6.920767, 11.604818], [1.916038, 4.364733, 10.683471], [7.682782, 6.069316, 9.8573], [1.916626, 7.7739, 9.031129], [1.917696, 5.217865, 8.109782], [3.840414, 6.92095, 7.257164], [7.68328, 4.389931, 6.566289], [1.92372, 6.105396, 5.378438]]}}, {"cell": "Σ5(210) tilt boundary with one H", "site": "interstitial, 3 neighbours at 1.81–1.99 Å and the next at 2.42", "energy_from_the_grain_eV": -0.922, "k_mesh": [4, 4, 2], "energy_eV": -1051489.2674831173, "stress_GPa": [[4.0146, -0.045, -0.1297], [-0.045, 4.5035, -0.4956], [-0.1297, -0.4956, -1.5012]], "total_site_moment_bohr_magnetons": 0.0, "start_made_by": "relaxation in the learned potential PET-OMat", "start_angstrom": {"symbols": ["Ir", "Ir", "Ir", "Ir", "Ir", "Ir", "Ir", "Ir", "Ir", "Ir", "Ir", "Ir", "Ir", "Ir", "Ir", "Ir", "Ir", "Ir", "Ir", "Ir", "Ir", "Ir", "Ir", "Ir", "Ir", "Ir", "Ir", "Ir", "Ir", "Ir", "Ir", "Ir", "Ir", "Ir", "Ir", "Ir", "Ir", "Ir", "Ir", "Ir", "Ir", "Ir", "Ir", "Ir", "Ir", "Ir", "Ir", "Ir", "Ir", "Ir", "Ir", "Ir", "Ir", "Ir", "Ir", "Ir", "Ir", "Ir", "Ir", "Ir", "Ir", "Ir", "Ir", "Ir", "Ir", "Ir", "Ir", "Ir", "Ir", "Ir", "Ir", "Ir", "Ir", "Ir", "Ir", "Ir", "Ir", "Ir", "Ir", "Ir", "Ir", "Ir", "Ir", "Ir", "Ir", "Ir", "Ir", "Ir", "H"], "cell": [[7.6886, 0.0, 0.0], [0.0, 8.596116, 0.0], [1.890114, -0.787977, 19.69206]], "positions": [[5.7283, 3.510306, 15.581642], [5.728812, 0.959995, 16.251627], [3.805662, 2.68577, 17.166944], [3.800031, 0.126684, 18.056377], [5.728911, 1.816621, 18.834019], [9.571752, -0.766321, 19.732901], [1.915844, 1.736365, 0.939149], [3.837392, 3.429834, 1.712722], [3.83655, 0.87382, 2.612321], [1.913806, 2.593934, 3.530792], [1.915014, 0.043266, 4.186893], [3.85874, 1.763536, 14.360495], [5.741722, 3.44931, 13.167732], [1.904919, 0.916409, 12.468701], [3.81754, 2.629634, 11.62035], [3.813663, 0.070677, 10.707127], [1.897557, 1.777674, 9.866343], [3.821294, 3.478664, 9.051042], [3.821859, 0.921945, 8.131346], [5.744028, 2.625057, 7.279411], [1.897456, 0.093032, 6.589607], [3.826896, 1.812364, 5.403711], [7.632687, 7.791866, 15.582405], [7.651702, 5.256119, 16.243747], [5.725763, 6.976447, 17.169064], [5.728855, 4.420003, 18.05803], [7.651122, 6.117217, 18.833733], [3.806378, 3.533329, 19.734278], [3.837435, 6.035876, 0.939067], [5.759406, 7.727856, 1.713077], [5.757752, 5.172384, 2.612178], [3.835484, 6.891988, 3.531024], [3.837469, 4.34066, 4.186771], [5.736462, 6.034554, 14.36404], [7.649466, 7.733206, 13.168332], [3.818648, 5.21812, 12.480183], [5.737117, 6.920101, 11.61946], [5.741497, 4.364329, 10.706221], [3.819746, 6.071166, 9.879441], [5.741364, 7.777928, 9.055048], [5.743173, 5.22144, 8.13266], [7.665714, 6.923481, 7.279798], [3.820523, 4.393194, 6.588654], [5.749714, 6.110914, 5.40513], [1.887279, 3.524014, 15.578053], [1.897517, 0.955511, 16.252094], [7.654491, 2.685207, 17.168224], [7.654736, 0.124858, 18.057597], [1.883734, 1.822818, 18.846642], [5.727313, -0.764024, 19.731475], [5.759177, 1.736141, 0.939056], [7.681409, 3.430803, 1.717609], [7.680922, 0.873696, 2.611758], [5.757373, 2.593848, 3.531656], [5.759641, 0.043417, 4.186781], [7.613471, 1.758322, 14.365322], [1.901143, 3.466609, 13.171569], [5.739443, 0.91893, 12.472006], [7.666181, 2.630295, 11.61735], [7.667283, 0.069188, 10.706017], [5.742221, 1.771429, 9.8783], [7.663309, 3.478473, 9.051552], [7.664983, 0.921358, 8.132215], [1.899197, 2.625837, 7.274641], [5.742128, 0.093308, 6.589163], [7.672315, 1.812335, 5.401888], [3.816799, 7.804585, 15.57752], [3.808964, 5.25881, 16.241164], [1.886075, 6.975794, 17.156165], [1.884117, 4.421657, 18.063964], [3.805588, 6.116494, 18.833227], [7.649334, 3.533282, 19.733876], [7.681547, 6.035003, 0.941037], [1.915363, 7.728123, 1.712183], [1.91528, 5.172736, 2.612397], [7.679901, 6.892419, 3.530396], [7.681512, 4.342469, 4.186656], [1.887926, 6.032297, 14.362648], [3.825618, 7.74617, 13.172625], [7.661504, 5.215179, 12.477834], [1.897336, 6.920582, 11.629468], [1.897347, 4.366445, 10.699516], [7.663895, 6.071792, 9.878842], [1.897664, 7.77523, 9.05307], [1.898642, 5.221198, 8.129758], [3.821999, 6.923614, 7.281194], [7.662738, 4.392447, 6.589211], [1.904771, 6.110929, 5.405451], [9.235693, 0.914866, 14.384093]]}, "relaxed_by_dft_angstrom": {"symbols": ["Ir", "Ir", "Ir", "Ir", "Ir", "Ir", "Ir", "Ir", "Ir", "Ir", "Ir", "Ir", "Ir", "Ir", "Ir", "Ir", "Ir", "Ir", "Ir", "Ir", "Ir", "Ir", "Ir", "Ir", "Ir", "Ir", "Ir", "Ir", "Ir", "Ir", "Ir", "Ir", "Ir", "Ir", "Ir", "Ir", "Ir", "Ir", "Ir", "Ir", "Ir", "Ir", "Ir", "Ir", "Ir", "Ir", "Ir", "Ir", "Ir", "Ir", "Ir", "Ir", "Ir", "Ir", "Ir", "Ir", "Ir", "Ir", "Ir", "Ir", "Ir", "Ir", "Ir", "Ir", "Ir", "Ir", "Ir", "Ir", "Ir", "Ir", "Ir", "Ir", "Ir", "Ir", "Ir", "Ir", "Ir", "Ir", "Ir", "Ir", "Ir", "Ir", "Ir", "Ir", "Ir", "Ir", "Ir", "Ir", "H"], "cell": [[7.6886, 0.0, 0.0], [0.0, 8.596116, 0.0], [1.890114, -0.787977, 19.69206]], "positions": [[5.728523, 3.500379, 15.584599], [5.726696, 0.950808, 16.24916], [3.805364, 2.682564, 17.166839], [3.798799, 0.122413, 18.053748], [5.727975, 1.812669, 18.834521], [9.570808, -0.768149, 19.733508], [1.914008, 1.734092, 0.937739], [3.835879, 3.42725, 1.711856], [3.835188, 0.871138, 2.611325], [1.913553, 2.590532, 3.529713], [1.914318, 0.039702, 4.187493], [3.85641, 1.757502, 14.356791], [5.743554, 3.450115, 13.165924], [1.906808, 0.920047, 12.464211], [3.819035, 2.631864, 11.620423], [3.814993, 0.072975, 10.707939], [1.898123, 1.779589, 9.868578], [3.821277, 3.481955, 9.050462], [3.822121, 0.925348, 8.131243], [5.744917, 2.62839, 7.277687], [1.898459, 0.097055, 6.589817], [3.827943, 1.812177, 5.404491], [7.629794, 7.782982, 15.582123], [7.650052, 5.250117, 16.243106], [5.725478, 6.9709, 17.171248], [5.727351, 4.417248, 18.057041], [7.650426, 6.112667, 18.835167], [3.804633, 3.530561, 19.734164], [3.836434, 6.03315, 0.938378], [5.758797, 7.724997, 1.713841], [5.756457, 5.169894, 2.612114], [3.834125, 6.889135, 3.531138], [3.836428, 4.337615, 4.187244], [5.737283, 6.019927, 14.362162], [7.650652, 7.736646, 13.171622], [3.819217, 5.220707, 12.477358], [5.738726, 6.922453, 11.616272], [5.74223, 4.368125, 10.706612], [3.819964, 6.074158, 9.877711], [5.741944, 7.780418, 9.053565], [5.743819, 5.22481, 8.13334], [7.667196, 6.926406, 7.276518], [3.822288, 4.396261, 6.588688], [5.750708, 6.111555, 5.403791], [1.886127, 3.529097, 15.576985], [1.898004, 0.950809, 16.251168], [7.654035, 2.681564, 17.168713], [7.65315, 0.120238, 18.055583], [1.882292, 1.817934, 18.844351], [5.726395, -0.767806, 19.732425], [5.75812, 1.733694, 0.937843], [7.680258, 3.428785, 1.719695], [7.679723, 0.872004, 2.611302], [5.754842, 2.590558, 3.530559], [5.758156, 0.040582, 4.18733], [7.614456, 1.753316, 14.360811], [1.900488, 3.474136, 13.173067], [5.738465, 0.918552, 12.46903], [7.666456, 2.632155, 11.61491], [7.6674, 0.070614, 10.707295], [5.743051, 1.775364, 9.876067], [7.664593, 3.481013, 9.050337], [7.665517, 0.924625, 8.132745], [1.899967, 2.628669, 7.274453], [5.743456, 0.096506, 6.589858], [7.672168, 1.811378, 5.401727], [3.817568, 7.794528, 15.577268], [3.809403, 5.252643, 16.241089], [1.884419, 6.973181, 17.156934], [1.882934, 4.417158, 18.064694], [3.803773, 6.112002, 18.83484], [7.649148, 3.530023, 19.73441], [7.680281, 6.031946, 0.941395], [1.913655, 7.725516, 1.712411], [1.914302, 5.170057, 2.61172], [7.678619, 6.889404, 3.529283], [7.68111, 4.338155, 4.187251], [1.889247, 6.038382, 14.362322], [3.827011, 7.745824, 13.17484], [7.662699, 5.218881, 12.475197], [1.897232, 6.925908, 11.628205], [1.897961, 4.369301, 10.699531], [7.664874, 6.074787, 9.876974], [1.898357, 7.778147, 9.051789], [1.899483, 5.223662, 8.129334], [3.821994, 6.926117, 7.278195], [7.663124, 4.396723, 6.588751], [1.904024, 6.110551, 5.405877], [9.253013, 0.99742, 14.427019]]}}, {"cell": "Σ5(210) tilt boundary with one H", "site": "interstitial, 3 neighbours at 1.71–1.90 Å and the next at 2.72", "energy_from_the_grain_eV": -0.696, "k_mesh": [4, 4, 2], "energy_eV": -1051489.0396272826, "stress_GPa": [[3.806, 0.0988, -0.1016], [0.0988, 4.4202, -0.553], [-0.1016, -0.553, -1.6847]], "total_site_moment_bohr_magnetons": 0.0, "start_made_by": "relaxation in the learned potential PET-OMat", "start_angstrom": {"symbols": ["Ir", "Ir", "Ir", "Ir", "Ir", "Ir", "Ir", "Ir", "Ir", "Ir", "Ir", "Ir", "Ir", "Ir", "Ir", "Ir", "Ir", "Ir", "Ir", "Ir", "Ir", "Ir", "Ir", "Ir", "Ir", "Ir", "Ir", "Ir", "Ir", "Ir", "Ir", "Ir", "Ir", "Ir", "Ir", "Ir", "Ir", "Ir", "Ir", "Ir", "Ir", "Ir", "Ir", "Ir", "Ir", "Ir", "Ir", "Ir", "Ir", "Ir", "Ir", "Ir", "Ir", "Ir", "Ir", "Ir", "Ir", "Ir", "Ir", "Ir", "Ir", "Ir", "Ir", "Ir", "Ir", "Ir", "Ir", "Ir", "Ir", "Ir", "Ir", "Ir", "Ir", "Ir", "Ir", "Ir", "Ir", "Ir", "Ir", "Ir", "Ir", "Ir", "Ir", "Ir", "Ir", "Ir", "Ir", "Ir", "H"], "cell": [[7.6886, 0.0, 0.0], [0.0, 8.596116, 0.0], [1.890114, -0.787977, 19.69206]], "positions": [[5.744432, 3.495571, 15.557134], [5.746674, 0.946905, 16.215825], [3.823523, 2.664496, 17.133334], [3.823868, 0.108242, 18.030577], [5.745546, 1.801929, 18.80484], [9.589098, -0.78274, 19.701694], [1.935936, 1.721259, 0.908178], [3.855732, 3.412015, 1.686926], [3.852267, 0.853038, 2.572112], [1.922921, 2.582897, 3.499242], [1.918981, 0.02652, 4.16064], [3.826259, 1.734025, 14.348177], [5.752288, 3.455575, 13.155854], [1.907581, 0.922854, 12.470427], [3.830029, 2.626929, 11.614762], [3.830543, 0.072053, 10.694833], [1.910464, 1.777942, 9.872197], [3.83182, 3.482407, 9.039541], [3.828372, 0.923183, 8.132399], [5.755948, 2.632798, 7.279596], [1.895365, 0.097956, 6.578654], [3.774473, 1.829742, 5.3964], [7.666489, 7.793931, 15.557446], [7.668925, 5.244215, 16.213832], [5.745471, 6.96241, 17.133599], [5.744862, 4.405857, 18.03057], [7.667841, 6.098297, 18.802153], [3.821143, 3.514805, 19.70518], [3.854025, 6.015144, 0.907325], [5.776729, 7.707335, 1.675703], [5.77467, 5.153923, 2.584471], [3.847007, 6.871844, 3.489515], [3.855113, 4.327252, 4.164236], [5.748244, 6.031629, 14.348948], [7.674486, 7.753105, 13.156351], [3.829119, 5.219871, 12.470903], [5.752071, 6.923447, 11.616797], [5.75107, 4.370108, 10.695161], [3.830102, 6.072906, 9.874897], [5.753325, 7.775857, 9.050902], [5.753393, 5.221027, 8.120445], [7.679405, 6.923061, 7.274461], [3.830312, 4.403872, 6.574189], [5.770831, 6.090914, 5.388353], [1.901162, 3.495587, 15.556891], [1.901994, 0.94655, 16.21612], [7.66798, 2.664679, 17.132247], [7.667404, 0.108794, 18.030228], [1.90134, 1.801161, 18.804821], [5.744851, -0.783983, 19.703869], [5.775426, 1.718417, 0.909454], [7.696305, 3.412901, 1.683928], [7.701565, 0.859617, 2.566918], [5.776444, 2.579172, 3.492034], [5.808797, 0.007555, 4.149598], [7.670561, 1.733663, 14.346987], [1.907444, 3.455861, 13.15534], [5.751194, 0.922701, 12.470678], [7.674279, 2.626331, 11.614864], [7.675279, 0.0727, 10.69615], [5.751888, 1.775718, 9.871126], [7.673421, 3.482936, 9.042379], [7.67979, 0.929391, 8.135397], [1.905175, 2.632345, 7.272701], [5.77624, 0.087829, 6.592128], [7.669282, 1.789844, 5.386468], [3.823256, 7.79425, 15.557243], [3.82422, 5.24474, 16.21562], [1.901555, 6.962145, 17.131886], [1.900755, 4.405522, 18.031131], [3.82233, 6.098802, 18.804738], [7.6654, 3.515508, 19.702895], [7.698714, 6.015617, 0.909279], [1.932086, 7.709534, 1.682332], [1.930089, 5.153144, 2.583134], [7.703212, 6.870557, 3.498126], [7.697035, 4.320047, 4.166715], [1.904061, 6.031781, 14.34578], [3.829171, 7.753193, 13.155849], [7.673054, 5.219932, 12.469412], [1.90691, 6.923406, 11.615085], [1.906963, 4.369367, 10.692674], [7.674617, 6.073406, 9.871514], [1.908334, 7.779094, 9.044872], [1.90844, 5.221915, 8.120984], [3.827871, 6.922587, 7.288767], [7.673579, 4.395188, 6.573425], [1.918401, 6.109976, 5.391599], [4.317103, 8.769659, 5.34515]]}, "relaxed_by_dft_angstrom": {"symbols": ["Ir", "Ir", "Ir", "Ir", "Ir", "Ir", "Ir", "Ir", "Ir", "Ir", "Ir", "Ir", "Ir", "Ir", "Ir", "Ir", "Ir", "Ir", "Ir", "Ir", "Ir", "Ir", "Ir", "Ir", "Ir", "Ir", "Ir", "Ir", "Ir", "Ir", "Ir", "Ir", "Ir", "Ir", "Ir", "Ir", "Ir", "Ir", "Ir", "Ir", "Ir", "Ir", "Ir", "Ir", "Ir", "Ir", "Ir", "Ir", "Ir", "Ir", "Ir", "Ir", "Ir", "Ir", "Ir", "Ir", "Ir", "Ir", "Ir", "Ir", "Ir", "Ir", "Ir", "Ir", "Ir", "Ir", "Ir", "Ir", "Ir", "Ir", "Ir", "Ir", "Ir", "Ir", "Ir", "Ir", "Ir", "Ir", "Ir", "Ir", "Ir", "Ir", "Ir", "Ir", "Ir", "Ir", "Ir", "Ir", "H"], "cell": [[7.6886, 0.0, 0.0], [0.0, 8.596116, 0.0], [1.890114, -0.787977, 19.69206]], "positions": [[5.743209, 3.493126, 15.558728], [5.744588, 0.9453, 16.21528], [3.821377, 2.664514, 17.133954], [3.821769, 0.106586, 18.031358], [5.743094, 1.800553, 18.805067], [9.587635, -0.78328, 19.702926], [1.933247, 1.720607, 0.907923], [3.854467, 3.409404, 1.688657], [3.849047, 0.852922, 2.566724], [1.919325, 2.584018, 3.497712], [1.917001, 0.028659, 4.161917], [3.826983, 1.731156, 14.346596], [5.752497, 3.454663, 13.15728], [1.908855, 0.922192, 12.469512], [3.830074, 2.626536, 11.613938], [3.831, 0.071149, 10.698448], [1.910703, 1.777114, 9.871453], [3.833419, 3.479224, 9.038648], [3.828161, 0.920015, 8.137639], [5.758635, 2.631783, 7.282148], [1.89682, 0.096527, 6.580422], [3.752983, 1.845539, 5.39816], [7.665283, 7.791095, 15.559273], [7.666824, 5.242263, 16.213488], [5.743767, 6.961783, 17.134737], [5.743554, 4.404874, 18.030789], [7.665747, 6.096832, 18.80309], [3.819955, 3.514039, 19.705211], [3.852667, 6.014577, 0.908195], [5.775476, 7.707906, 1.676227], [5.77281, 5.15458, 2.58538], [3.843257, 6.870766, 3.491182], [3.851126, 4.327222, 4.164043], [5.748145, 6.02847, 14.345252], [7.675548, 7.752955, 13.157708], [3.830209, 5.219125, 12.470379], [5.753279, 6.922233, 11.616073], [5.75111, 4.368893, 10.695356], [3.831387, 6.072796, 9.874259], [5.755459, 7.774632, 9.051646], [5.754379, 5.219813, 8.121057], [7.680812, 6.92141, 7.274299], [3.832341, 4.402519, 6.576582], [5.774982, 6.08669, 5.385101], [1.899441, 3.492061, 15.558547], [1.899463, 0.944771, 16.217021], [7.665415, 2.664784, 17.133385], [7.666253, 0.107762, 18.030008], [1.900178, 1.799276, 18.806159], [5.743236, -0.784912, 19.701121], [5.774014, 1.716315, 0.909012], [7.693381, 3.412604, 1.685279], [7.697876, 0.863451, 2.571586], [5.774751, 2.580952, 3.489338], [5.809686, -0.001076, 4.149343], [7.6706, 1.731061, 14.345983], [1.908633, 3.456604, 13.156883], [5.75282, 0.922056, 12.470585], [7.67525, 2.6253, 11.614054], [7.677479, 0.071456, 10.695915], [5.752761, 1.773771, 9.871429], [7.673739, 3.481415, 9.042805], [7.67836, 0.930923, 8.131405], [1.905122, 2.632104, 7.273715], [5.778021, 0.079129, 6.593602], [7.673827, 1.794145, 5.386052], [3.821742, 7.792126, 15.559686], [3.822342, 5.242958, 16.215463], [1.899727, 6.961468, 17.133517], [1.898495, 4.40511, 18.03076], [3.820706, 6.097107, 18.806154], [7.663049, 3.514517, 19.703413], [7.696794, 6.013874, 0.907753], [1.93042, 7.7086, 1.685756], [1.9276, 5.155091, 2.582876], [7.703415, 6.868346, 3.49781], [7.695504, 4.321904, 4.168513], [1.904273, 6.029258, 14.344406], [3.831051, 7.75116, 13.157821], [7.673719, 5.219674, 12.469568], [1.9076, 6.922185, 11.61482], [1.909318, 4.367774, 10.692628], [7.676011, 6.071274, 9.872593], [1.909292, 7.776343, 9.043044], [1.909616, 5.223365, 8.120603], [3.829454, 6.921932, 7.284], [7.675722, 4.394541, 6.574385], [1.922929, 6.113249, 5.39238], [4.369636, 8.845957, 5.322322]]}}, {"cell": "Σ5(210) tilt boundary with one H", "site": "interstitial, 4 neighbours at 1.76–1.93 Å and the next at 2.91", "energy_from_the_grain_eV": -0.492, "k_mesh": [4, 4, 2], "energy_eV": -1051488.8313748906, "stress_GPa": [[3.4865, 0.1492, 0.2806], [0.1492, 3.8628, -0.5619], [0.2806, -0.5619, -1.9494]], "total_site_moment_bohr_magnetons": 0.0, "start_made_by": "relaxation in the learned potential PET-OMat", "start_angstrom": {"symbols": ["Ir", "Ir", "Ir", "Ir", "Ir", "Ir", "Ir", "Ir", "Ir", "Ir", "Ir", "Ir", "Ir", "Ir", "Ir", "Ir", "Ir", "Ir", "Ir", "Ir", "Ir", "Ir", "Ir", "Ir", "Ir", "Ir", "Ir", "Ir", "Ir", "Ir", "Ir", "Ir", "Ir", "Ir", "Ir", "Ir", "Ir", "Ir", "Ir", "Ir", "Ir", "Ir", "Ir", "Ir", "Ir", "Ir", "Ir", "Ir", "Ir", "Ir", "Ir", "Ir", "Ir", "Ir", "Ir", "Ir", "Ir", "Ir", "Ir", "Ir", "Ir", "Ir", "Ir", "Ir", "Ir", "Ir", "Ir", "Ir", "Ir", "Ir", "Ir", "Ir", "Ir", "Ir", "Ir", "Ir", "Ir", "Ir", "Ir", "Ir", "Ir", "Ir", "Ir", "Ir", "Ir", "Ir", "Ir", "Ir", "H"], "cell": [[7.6886, 0.0, 0.0], [0.0, 8.596116, 0.0], [1.890114, -0.787977, 19.69206]], "positions": [[5.639909, 3.653356, 15.557558], [5.672105, 0.98828, 16.263297], [3.784908, 2.743725, 17.162438], [3.789424, 0.192908, 18.054707], [5.710479, 1.888878, 18.836917], [9.558683, -0.697624, 19.719781], [1.900736, 1.805264, 0.929613], [3.824217, 3.496489, 1.712192], [3.829271, 0.933092, 2.604155], [1.90869, 2.647769, 3.517476], [1.904958, 0.114246, 4.172466], [3.842397, 1.732938, 14.314917], [5.810581, 3.345096, 13.156948], [1.979288, 0.838836, 12.422455], [3.878709, 2.548601, 11.610746], [3.875647, -0.019486, 10.679667], [1.954167, 1.691283, 9.84446], [3.869196, 3.399083, 9.038942], [3.870011, 0.846326, 8.115259], [5.78925, 2.557068, 7.261026], [1.948337, 0.00807, 6.570357], [3.842981, 1.806337, 5.36112], [7.635265, 7.873117, 15.562275], [7.644864, 5.313357, 16.222548], [5.711289, 7.037713, 17.141242], [5.711644, 4.492453, 18.063909], [7.631113, 6.189355, 18.821795], [3.794166, 3.599446, 19.722225], [3.822405, 6.106495, 0.935305], [5.74659, 7.796106, 1.705903], [5.750262, 5.233229, 2.603942], [3.830702, 6.946979, 3.520791], [3.827463, 4.412415, 4.175015], [5.771523, 6.031565, 14.312641], [7.71947, 7.658176, 13.151558], [3.872663, 5.141622, 12.466267], [5.794232, 6.84248, 11.610988], [5.794029, 4.280622, 10.69589], [3.872601, 5.989717, 9.858815], [5.797092, 7.692715, 9.034539], [5.791798, 5.142091, 8.126523], [7.711986, 6.854017, 7.262661], [3.872272, 4.309644, 6.572591], [5.765399, 6.104361, 5.368127], [1.868651, 3.582673, 15.560715], [1.869605, 1.019256, 16.216993], [7.65348, 2.789639, 17.220395], [7.634864, 0.195355, 18.044108], [1.865248, 1.883801, 18.830184], [5.716848, -0.698198, 19.719953], [5.746248, 1.804361, 0.929559], [7.671868, 3.49765, 1.709065], [7.671521, 0.933602, 2.602025], [5.752939, 2.647859, 3.519629], [5.750115, 0.112972, 4.172131], [7.781899, 1.623435, 14.147046], [1.954326, 3.36162, 13.150741], [5.783241, 0.839243, 12.440421], [7.722663, 2.545308, 11.589767], [7.715574, -0.017369, 10.685701], [5.794811, 1.692656, 9.847922], [7.715322, 3.401369, 9.027886], [7.714517, 0.847617, 8.118215], [1.945542, 2.557933, 7.257719], [5.794454, 0.008722, 6.569954], [7.686139, 1.805914, 5.362797], [3.768584, 7.883137, 15.55273], [3.771564, 5.330487, 16.239435], [1.866454, 7.047567, 17.157939], [1.871338, 4.494235, 18.054509], [3.789439, 6.189258, 18.827249], [7.635289, 3.610153, 19.742333], [7.6706, 6.105517, 0.93016], [1.90423, 7.797561, 1.706112], [1.905864, 5.232949, 2.603868], [7.674963, 6.947142, 3.51754], [7.671366, 4.412048, 4.171516], [1.919453, 6.012552, 14.306288], [3.874197, 7.662915, 13.15172], [7.71088, 5.140949, 12.462316], [1.95033, 6.837636, 11.611385], [1.945983, 4.282262, 10.692259], [7.717025, 5.990724, 9.858029], [1.946326, 7.693253, 9.037078], [1.94704, 5.1445, 8.120203], [3.867714, 6.85445, 7.265669], [7.713444, 4.31113, 6.567461], [1.920175, 6.105227, 5.362614], [6.889736, 2.198872, 15.575872]]}, "relaxed_by_dft_angstrom": {"symbols": ["Ir", "Ir", "Ir", "Ir", "Ir", "Ir", "Ir", "Ir", "Ir", "Ir", "Ir", "Ir", "Ir", "Ir", "Ir", "Ir", "Ir", "Ir", "Ir", "Ir", "Ir", "Ir", "Ir", "Ir", "Ir", "Ir", "Ir", "Ir", "Ir", "Ir", "Ir", "Ir", "Ir", "Ir", "Ir", "Ir", "Ir", "Ir", "Ir", "Ir", "Ir", "Ir", "Ir", "Ir", "Ir", "Ir", "Ir", "Ir", "Ir", "Ir", "Ir", "Ir", "Ir", "Ir", "Ir", "Ir", "Ir", "Ir", "Ir", "Ir", "Ir", "Ir", "Ir", "Ir", "Ir", "Ir", "Ir", "Ir", "Ir", "Ir", "Ir", "Ir", "Ir", "Ir", "Ir", "Ir", "Ir", "Ir", "Ir", "Ir", "Ir", "Ir", "Ir", "Ir", "Ir", "Ir", "Ir", "Ir", "H"], "cell": [[7.6886, 0.0, 0.0], [0.0, 8.596116, 0.0], [1.890114, -0.787977, 19.69206]], "positions": [[5.653106, 3.649215, 15.551887], [5.666414, 0.982377, 16.260275], [3.788453, 2.746925, 17.161162], [3.790282, 0.20055, 18.051474], [5.712208, 1.897109, 18.838383], [9.558761, -0.690747, 19.719351], [1.900973, 1.816727, 0.929009], [3.82464, 3.508866, 1.713744], [3.829805, 0.941815, 2.604074], [1.909308, 2.655461, 3.515497], [1.902613, 0.128203, 4.172111], [3.842062, 1.710653, 14.294815], [5.803939, 3.352267, 13.155723], [1.970503, 0.838186, 12.425051], [3.874008, 2.541979, 11.617505], [3.873803, -0.027214, 10.683125], [1.951389, 1.683932, 9.846012], [3.868958, 3.387526, 9.042993], [3.869655, 0.836868, 8.120296], [5.788055, 2.549982, 7.259875], [1.950522, -0.005136, 6.571091], [3.839708, 1.803976, 5.347494], [7.640806, 7.875716, 15.56221], [7.646615, 5.317976, 16.220551], [5.714444, 7.038125, 17.148355], [5.714821, 4.499507, 18.062033], [7.632922, 6.197102, 18.826319], [3.794789, 3.608186, 19.720928], [3.823606, 6.116486, 0.935901], [5.747529, 7.807452, 1.709388], [5.750951, 5.2416, 2.60575], [3.831328, 6.955223, 3.519849], [3.826049, 4.426551, 4.175169], [5.774911, 6.030016, 14.296237], [7.716542, 7.654684, 13.150413], [3.868091, 5.143534, 12.463594], [5.790468, 6.838437, 11.617684], [5.793667, 4.273837, 10.697519], [3.871588, 5.98108, 9.857242], [5.793476, 7.680894, 9.037943], [5.791199, 5.13344, 8.128976], [7.710503, 6.845768, 7.260266], [3.872943, 4.29544, 6.573316], [5.763501, 6.103013, 5.348795], [1.876778, 3.591871, 15.558572], [1.880623, 1.018925, 16.217808], [7.655939, 2.780728, 17.204367], [7.635391, 0.203887, 18.045188], [1.868252, 1.892989, 18.835951], [5.718746, -0.691742, 19.720259], [5.745883, 1.814643, 0.93146], [7.672767, 3.50999, 1.711916], [7.67158, 0.942411, 2.603154], [5.752914, 2.656122, 3.519257], [5.747759, 0.127809, 4.173098], [7.770048, 1.632776, 14.161805], [1.952865, 3.358765, 13.154079], [5.783618, 0.842916, 12.441995], [7.719495, 2.536358, 11.602423], [7.713213, -0.025249, 10.687625], [5.794032, 1.683304, 9.848001], [7.713624, 3.389798, 9.034089], [7.713923, 0.838311, 8.122596], [1.943819, 2.551027, 7.2564], [5.797574, -0.00484, 6.570331], [7.685257, 1.804387, 5.346553], [3.771439, 7.872564, 15.556385], [3.780546, 5.324353, 16.233599], [1.868335, 7.046364, 17.156173], [1.869858, 4.50094, 18.053605], [3.791632, 6.195911, 18.833447], [7.637243, 3.61399, 19.737549], [7.6706, 6.116072, 0.930805], [1.905378, 7.808966, 1.707892], [1.906635, 5.242539, 2.605176], [7.675213, 6.955337, 3.516426], [7.67045, 4.427632, 4.172832], [1.919033, 6.018518, 14.310708], [3.873067, 7.667324, 13.155897], [7.709405, 5.138716, 12.465084], [1.947899, 6.834171, 11.619127], [1.944957, 4.275424, 10.695566], [7.715717, 5.982912, 9.857184], [1.945818, 7.682169, 9.039529], [1.946481, 5.135039, 8.126022], [3.8664, 6.847097, 7.260289], [7.715261, 4.295375, 6.569665], [1.918438, 6.104973, 5.343222], [6.890823, 2.172991, 15.586763]]}}, {"cell": "clean Σ9(221) tilt boundary", "k_mesh": [4, 4, 2], "energy_eV": -1147066.0286513057, "stress_GPa": [[1.8334, -0.0, -0.0], [-0.0, 0.2645, -0.0], [-0.0, -0.0, -0.5815]], "total_site_moment_bohr_magnetons": 0.0, "start_made_by": "relaxation in the learned potential PET-OMat", "start_angstrom": {"symbols": ["Ir", "Ir", "Ir", "Ir", "Ir", "Ir", "Ir", "Ir", "Ir", "Ir", "Ir", "Ir", "Ir", "Ir", "Ir", "Ir", "Ir", "Ir", "Ir", "Ir", "Ir", "Ir", "Ir", "Ir", "Ir", "Ir", "Ir", "Ir", "Ir", "Ir", "Ir", "Ir", "Ir", "Ir", "Ir", "Ir", "Ir", "Ir", "Ir", "Ir", "Ir", "Ir", "Ir", "Ir", "Ir", "Ir", "Ir", "Ir", "Ir", "Ir", "Ir", "Ir", "Ir", "Ir", "Ir", "Ir", "Ir", "Ir", "Ir", "Ir", "Ir", "Ir", "Ir", "Ir", "Ir", "Ir", "Ir", "Ir", "Ir", "Ir", "Ir", "Ir", "Ir", "Ir", "Ir", "Ir", "Ir", "Ir", "Ir", "Ir", "Ir", "Ir", "Ir", "Ir", "Ir", "Ir", "Ir", "Ir", "Ir", "Ir", "Ir", "Ir", "Ir", "Ir", "Ir", "Ir"], "cell": [[8.154992, 0.0, -0.0], [-0.0, 8.154992, -0.0], [0.0, 0.0, 21.099792]], "positions": [[0.678684, 7.547526, 16.382604], [2.037849, 1.568102, 17.001145], [0.678684, 3.905621, 17.550378], [2.037849, 6.122814, 18.220064], [0.678684, 0.233562, 18.90288], [2.037849, 2.520916, 19.515899], [0.678684, 4.768518, 20.141892], [2.037849, 7.015633, 20.797578], [0.678684, 1.164961, 0.329285], [2.037849, 3.412075, 0.98497], [0.678684, 5.659678, 1.610963], [2.037849, 7.947032, 2.223982], [0.678684, 2.05778, 2.906798], [2.037849, 4.274973, 3.576485], [0.678684, 6.612492, 4.125717], [2.037849, 0.633068, 4.744258], [2.037849, 3.47003, 15.294155], [0.678684, 5.645598, 14.675613], [2.037849, 7.983117, 14.126381], [0.678684, 2.045318, 13.456694], [2.037849, 4.311058, 12.773879], [0.678684, 6.598411, 12.160859], [2.037849, 0.691023, 11.534866], [0.678684, 2.938137, 10.879181], [2.037849, 5.242457, 10.247682], [0.678684, 7.489571, 9.591996], [2.037849, 1.582182, 8.966003], [0.678684, 3.869536, 8.352984], [2.037849, 6.135276, 7.670168], [0.678684, 0.197477, 7.000481], [2.037849, 2.534996, 6.451249], [0.678684, 4.710563, 5.832708], [3.397014, 7.547526, 16.382604], [4.75618, 1.568102, 17.001145], [3.397014, 3.905621, 17.550378], [4.75618, 6.122814, 18.220064], [3.397014, 0.233562, 18.90288], [4.75618, 2.520916, 19.515899], [3.397014, 4.768518, 20.141892], [4.75618, 7.015633, 20.797578], [3.397014, 1.164961, 0.329285], [4.75618, 3.412075, 0.98497], [3.397014, 5.659678, 1.610963], [4.75618, 7.947032, 2.223982], [3.397014, 2.05778, 2.906798], [4.75618, 4.274973, 3.576485], [3.397014, 6.612492, 4.125717], [4.75618, 0.633068, 4.744258], [4.75618, 3.47003, 15.294155], [3.397014, 5.645598, 14.675613], [4.75618, 7.983117, 14.126381], [3.397014, 2.045318, 13.456694], [4.75618, 4.311058, 12.773879], [3.397014, 6.598411, 12.160859], [4.75618, 0.691023, 11.534866], [3.397014, 2.938137, 10.879181], [4.75618, 5.242457, 10.247682], [3.397014, 7.489571, 9.591996], [4.75618, 1.582182, 8.966003], [3.397014, 3.869536, 8.352984], [4.75618, 6.135276, 7.670168], [3.397014, 0.197477, 7.000481], [4.75618, 2.534996, 6.451249], [3.397014, 4.710563, 5.832708], [6.115345, 7.547526, 16.382604], [7.47451, 1.568102, 17.001145], [6.115345, 3.905621, 17.550378], [7.47451, 6.122814, 18.220064], [6.115345, 0.233562, 18.90288], [7.47451, 2.520916, 19.515899], [6.115345, 4.768518, 20.141892], [7.47451, 7.015633, 20.797578], [6.115345, 1.164961, 0.329285], [7.47451, 3.412075, 0.98497], [6.115345, 5.659678, 1.610963], [7.47451, 7.947032, 2.223982], [6.115345, 2.05778, 2.906798], [7.47451, 4.274973, 3.576485], [6.115345, 6.612492, 4.125717], [7.47451, 0.633068, 4.744258], [7.47451, 3.47003, 15.294155], [6.115345, 5.645598, 14.675613], [7.47451, 7.983117, 14.126381], [6.115345, 2.045318, 13.456694], [7.47451, 4.311058, 12.773879], [6.115345, 6.598411, 12.160859], [7.47451, 0.691023, 11.534866], [6.115345, 2.938137, 10.879181], [7.47451, 5.242457, 10.247682], [6.115345, 7.489571, 9.591996], [7.47451, 1.582182, 8.966003], [6.115345, 3.869536, 8.352984], [7.47451, 6.135276, 7.670168], [6.115345, 0.197477, 7.000481], [7.47451, 2.534996, 6.451249], [6.115345, 4.710563, 5.832708]]}, "relaxed_by_dft_angstrom": {"symbols": ["Ir", "Ir", "Ir", "Ir", "Ir", "Ir", "Ir", "Ir", "Ir", "Ir", "Ir", "Ir", "Ir", "Ir", "Ir", "Ir", "Ir", "Ir", "Ir", "Ir", "Ir", "Ir", "Ir", "Ir", "Ir", "Ir", "Ir", "Ir", "Ir", "Ir", "Ir", "Ir", "Ir", "Ir", "Ir", "Ir", "Ir", "Ir", "Ir", "Ir", "Ir", "Ir", "Ir", "Ir", "Ir", "Ir", "Ir", "Ir", "Ir", "Ir", "Ir", "Ir", "Ir", "Ir", "Ir", "Ir", "Ir", "Ir", "Ir", "Ir", "Ir", "Ir", "Ir", "Ir", "Ir", "Ir", "Ir", "Ir", "Ir", "Ir", "Ir", "Ir", "Ir", "Ir", "Ir", "Ir", "Ir", "Ir", "Ir", "Ir", "Ir", "Ir", "Ir", "Ir", "Ir", "Ir", "Ir", "Ir", "Ir", "Ir", "Ir", "Ir", "Ir", "Ir", "Ir", "Ir"], "cell": [[8.154992, 0.0, 0.0], [0.0, 8.154992, 0.0], [0.0, 0.0, 21.099792]], "positions": [[0.678684, 7.545888, 16.38492], [2.037849, 1.570684, 17.001406], [0.678684, 3.912919, 17.555837], [2.037849, 6.133328, 18.237597], [0.678684, 0.245421, 18.905398], [2.037849, 2.519576, 19.513213], [0.678684, 4.77002, 20.144828], [2.037849, 7.016906, 20.796733], [0.678684, 1.163688, 0.330129], [2.037849, 3.410573, 0.982035], [0.678684, 5.661018, 1.613649], [2.037849, 7.935173, 2.221464], [0.678684, 2.047265, 2.889265], [2.037849, 4.267675, 3.571025], [0.678684, 6.609909, 4.125457], [2.037849, 0.634706, 4.741943], [2.037849, 3.468392, 15.291839], [0.678684, 5.64818, 14.675353], [2.037849, 7.990415, 14.120921], [0.678684, 2.055832, 13.439161], [2.037849, 4.322917, 12.77136], [0.678684, 6.597072, 12.163545], [2.037849, 0.692524, 11.531931], [0.678684, 2.93941, 10.880025], [2.037849, 5.241184, 10.246837], [0.678684, 7.488069, 9.594932], [2.037849, 1.583522, 8.963317], [0.678684, 3.857677, 8.355502], [2.037849, 6.124761, 7.687701], [0.678684, 0.190179, 7.005941], [2.037849, 2.532413, 6.45151], [0.678684, 4.712202, 5.835024], [3.397014, 7.545888, 16.38492], [4.75618, 1.570684, 17.001406], [3.397014, 3.912919, 17.555837], [4.75618, 6.133328, 18.237597], [3.397014, 0.245421, 18.905398], [4.75618, 2.519576, 19.513213], [3.397014, 4.77002, 20.144828], [4.75618, 7.016906, 20.796733], [3.397014, 1.163688, 0.330129], [4.75618, 3.410573, 0.982035], [3.397014, 5.661018, 1.613649], [4.75618, 7.935173, 2.221464], [3.397014, 2.047265, 2.889265], [4.75618, 4.267675, 3.571025], [3.397014, 6.609909, 4.125457], [4.75618, 0.634706, 4.741943], [4.75618, 3.468392, 15.291839], [3.397014, 5.64818, 14.675353], [4.75618, 7.990415, 14.120921], [3.397014, 2.055832, 13.439161], [4.75618, 4.322917, 12.77136], [3.397014, 6.597072, 12.163545], [4.75618, 0.692524, 11.531931], [3.397014, 2.93941, 10.880025], [4.75618, 5.241184, 10.246837], [3.397014, 7.488069, 9.594932], [4.75618, 1.583522, 8.963317], [3.397014, 3.857677, 8.355502], [4.75618, 6.124761, 7.687701], [3.397014, 0.190179, 7.005941], [4.75618, 2.532413, 6.45151], [3.397014, 4.712202, 5.835024], [6.115345, 7.545888, 16.38492], [7.47451, 1.570684, 17.001406], [6.115345, 3.912919, 17.555837], [7.47451, 6.133328, 18.237597], [6.115345, 0.245421, 18.905398], [7.47451, 2.519576, 19.513213], [6.115345, 4.77002, 20.144828], [7.47451, 7.016906, 20.796733], [6.115345, 1.163688, 0.330129], [7.47451, 3.410573, 0.982035], [6.115345, 5.661018, 1.613649], [7.47451, 7.935173, 2.221464], [6.115345, 2.047265, 2.889265], [7.47451, 4.267675, 3.571025], [6.115345, 6.609909, 4.125457], [7.47451, 0.634706, 4.741943], [7.47451, 3.468392, 15.291839], [6.115345, 5.64818, 14.675353], [7.47451, 7.990415, 14.120921], [6.115345, 2.055832, 13.439161], [7.47451, 4.322917, 12.77136], [6.115345, 6.597072, 12.163545], [7.47451, 0.692524, 11.531931], [6.115345, 2.93941, 10.880025], [7.47451, 5.241184, 10.246837], [6.115345, 7.488069, 9.594932], [7.47451, 1.583522, 8.963317], [6.115345, 3.857677, 8.355502], [7.47451, 6.124761, 7.687701], [6.115345, 0.190179, 7.005941], [7.47451, 2.532413, 6.45151], [6.115345, 4.712202, 5.835024]]}}, {"cell": "Σ9(221) tilt boundary with one H", "site": "interstitial, with like sites only 2.72 Å apart, 2 neighbours at 1.72–1.81 Å and the next at 2.25", "energy_from_the_grain_eV": -0.914, "k_mesh": [4, 4, 2], "energy_eV": -1147081.7844987656, "stress_GPa": [[1.5287, -0.0, -0.0], [-0.0, -0.1988, -0.1619], [-0.0, -0.1619, -1.4506]], "total_site_moment_bohr_magnetons": 0.0, "start_made_by": "relaxation in the learned potential PET-OMat", "start_angstrom": {"symbols": ["Ir", "Ir", "Ir", "Ir", "Ir", "Ir", "Ir", "Ir", "Ir", "Ir", "Ir", "Ir", "Ir", "Ir", "Ir", "Ir", "Ir", "Ir", "Ir", "Ir", "Ir", "Ir", "Ir", "Ir", "Ir", "Ir", "Ir", "Ir", "Ir", "Ir", "Ir", "Ir", "Ir", "Ir", "Ir", "Ir", "Ir", "Ir", "Ir", "Ir", "Ir", "Ir", "Ir", "Ir", "Ir", "Ir", "Ir", "Ir", "Ir", "Ir", "Ir", "Ir", "Ir", "Ir", "Ir", "Ir", "Ir", "Ir", "Ir", "Ir", "Ir", "Ir", "Ir", "Ir", "Ir", "Ir", "Ir", "Ir", "Ir", "Ir", "Ir", "Ir", "Ir", "Ir", "Ir", "Ir", "Ir", "Ir", "Ir", "Ir", "Ir", "Ir", "Ir", "Ir", "Ir", "Ir", "Ir", "Ir", "Ir", "Ir", "Ir", "Ir", "Ir", "Ir", "Ir", "Ir", "H"], "cell": [[8.154992, 0.0, 0.0], [0.0, 8.154992, 0.0], [0.0, 0.0, 21.099792]], "positions": [[0.673654, 7.548236, 16.380134], [2.034072, 1.569461, 17.020005], [0.679071, 3.913712, 17.554145], [2.023577, 6.137856, 18.269071], [0.678031, 0.242828, 18.912412], [2.0353, 2.517078, 19.524351], [0.679208, 4.769391, 20.150049], [2.038728, 7.015961, 20.809744], [0.677476, 1.160423, 0.337823], [2.037485, 3.407988, 0.987277], [0.678417, 5.657787, 1.619693], [2.038089, 7.93094, 2.227679], [0.679138, 2.043812, 2.893736], [2.038244, 4.263195, 3.572013], [0.679251, 6.604377, 4.133541], [2.0379, 0.631115, 4.74067], [2.031809, 3.44055, 15.285267], [0.674424, 5.631842, 14.670914], [2.036382, 7.9668, 14.105482], [0.680517, 2.037186, 13.434263], [2.036507, 4.303339, 12.762724], [0.678872, 6.578818, 12.156549], [2.037369, 0.674632, 11.523482], [0.677359, 2.921249, 10.872634], [2.036981, 5.223324, 10.239298], [0.678746, 7.470903, 9.588043], [2.037879, 1.56669, 8.95764], [0.678844, 3.840169, 8.351095], [2.03758, 6.10739, 7.683119], [0.679075, 0.171761, 6.99998], [2.038294, 2.518668, 6.451414], [0.678949, 4.695127, 5.83268], [3.397488, 7.578247, 16.378737], [4.760904, 1.569461, 17.020005], [3.397488, 3.88604, 17.579825], [4.7714, 6.137856, 18.269071], [3.397488, 0.243258, 18.919853], [4.759676, 2.517078, 19.524351], [3.397488, 4.768503, 20.155641], [4.756248, 7.015961, 20.809744], [3.397488, 1.160127, 0.337095], [4.757492, 3.407988, 0.987277], [3.397488, 5.657809, 1.621314], [4.756887, 7.93094, 2.227679], [3.397488, 2.044736, 2.892117], [4.756732, 4.263195, 3.572013], [3.397488, 6.605371, 4.135823], [4.757077, 0.631115, 4.74067], [4.763168, 3.44055, 15.285267], [3.397488, 5.62523, 14.62205], [4.758594, 7.9668, 14.105482], [3.397488, 2.03535, 13.434805], [4.75847, 4.303339, 12.762724], [3.397488, 6.585188, 12.132276], [4.757608, 0.674632, 11.523482], [3.397488, 2.92182, 10.87618], [4.757995, 5.223324, 10.239298], [3.397488, 7.474026, 9.57845], [4.757098, 1.56669, 8.95764], [3.397488, 3.840424, 8.352284], [4.757397, 6.10739, 7.683119], [3.397488, 0.172221, 6.998187], [4.756683, 2.518668, 6.451414], [3.397488, 4.695187, 5.833264], [6.121323, 7.548236, 16.380134], [7.474984, 1.572656, 17.01673], [6.115905, 3.913712, 17.554145], [7.474984, 6.133229, 18.236805], [6.116946, 0.242828, 18.912412], [7.474984, 2.518702, 19.52225], [6.115768, 4.769391, 20.150049], [7.474984, 7.014197, 20.803808], [6.1175, 1.160423, 0.337823], [7.474984, 3.409123, 0.985666], [6.11656, 5.657787, 1.619693], [7.474984, 7.929124, 2.226834], [6.115839, 2.043812, 2.893736], [7.474984, 4.26236, 3.571733], [6.115725, 6.604377, 4.133541], [7.474984, 0.629884, 4.740353], [7.474984, 3.450211, 15.28863], [6.120553, 5.631842, 14.670914], [7.474984, 7.968512, 14.109161], [6.11446, 2.037186, 13.434263], [7.474984, 4.303398, 12.763884], [6.116104, 6.578818, 12.156549], [7.474984, 0.677169, 11.525886], [6.117618, 2.921249, 10.872634], [7.474984, 5.224217, 10.240258], [6.116231, 7.470903, 9.588043], [7.474984, 1.563844, 8.954896], [6.116132, 3.840169, 8.351095], [7.474984, 6.108124, 7.684087], [6.115902, 0.171761, 6.99998], [7.474984, 2.518124, 6.449713], [6.116028, 4.695127, 5.83268], [3.397488, 5.731226, 16.366093]]}, "relaxed_by_dft_angstrom": {"symbols": ["Ir", "Ir", "Ir", "Ir", "Ir", "Ir", "Ir", "Ir", "Ir", "Ir", "Ir", "Ir", "Ir", "Ir", "Ir", "Ir", "Ir", "Ir", "Ir", "Ir", "Ir", "Ir", "Ir", "Ir", "Ir", "Ir", "Ir", "Ir", "Ir", "Ir", "Ir", "Ir", "Ir", "Ir", "Ir", "Ir", "Ir", "Ir", "Ir", "Ir", "Ir", "Ir", "Ir", "Ir", "Ir", "Ir", "Ir", "Ir", "Ir", "Ir", "Ir", "Ir", "Ir", "Ir", "Ir", "Ir", "Ir", "Ir", "Ir", "Ir", "Ir", "Ir", "Ir", "Ir", "Ir", "Ir", "Ir", "Ir", "Ir", "Ir", "Ir", "Ir", "Ir", "Ir", "Ir", "Ir", "Ir", "Ir", "Ir", "Ir", "Ir", "Ir", "Ir", "Ir", "Ir", "Ir", "Ir", "Ir", "Ir", "Ir", "Ir", "Ir", "Ir", "Ir", "Ir", "Ir", "H"], "cell": [[8.154992, 0.0, 0.0], [0.0, 8.154992, 0.0], [0.0, 0.0, 21.099792]], "positions": [[0.673101, 7.54955, 16.381469], [2.032748, 1.569947, 17.018009], [0.678056, 3.914482, 17.553589], [2.020511, 6.134314, 18.26408], [0.679223, 0.24257, 18.913875], [2.034552, 2.51802, 19.524881], [0.679394, 4.770052, 20.15126], [2.038552, 7.015416, 20.808726], [0.677861, 1.160389, 0.338123], [2.037582, 3.407122, 0.9879], [0.678871, 5.657168, 1.619699], [2.038301, 7.933018, 2.228579], [0.679157, 2.043785, 2.896112], [2.038294, 4.264238, 3.571553], [0.679352, 6.602211, 4.13024], [2.03706, 0.627563, 4.743133], [2.030283, 3.435913, 15.284053], [0.674986, 5.630988, 14.673532], [2.039953, 7.964074, 14.106822], [0.680482, 2.034414, 13.435337], [2.034806, 4.299533, 12.762185], [0.680511, 6.577449, 12.157254], [2.036852, 0.673792, 11.525164], [0.677172, 2.920935, 10.870888], [2.037519, 5.224061, 10.238752], [0.67947, 7.471457, 9.58881], [2.038003, 1.568011, 8.95915], [0.678303, 3.841978, 8.351105], [2.037168, 6.108868, 7.68075], [0.678526, 0.172833, 7.000393], [2.038473, 2.518995, 6.451474], [0.679084, 4.695832, 5.832964], [3.397488, 7.571505, 16.385144], [4.762229, 1.569947, 17.018009], [3.397488, 3.887715, 17.579501], [4.774465, 6.134314, 18.26408], [3.397488, 0.246244, 18.922819], [4.760424, 2.51802, 19.524881], [3.397488, 4.768808, 20.153675], [4.756425, 7.015416, 20.808726], [3.397488, 1.160821, 0.337825], [4.757395, 3.407122, 0.9879], [3.397488, 5.656711, 1.619818], [4.756675, 7.933018, 2.228579], [3.397488, 2.044986, 2.895015], [4.756682, 4.264238, 3.571553], [3.397488, 6.603772, 4.133021], [4.757916, 0.627563, 4.743133], [4.764694, 3.435913, 15.284053], [3.397488, 5.616124, 14.624181], [4.755024, 7.964074, 14.106822], [3.397488, 2.035164, 13.438013], [4.76017, 4.299533, 12.762185], [3.397488, 6.588208, 12.130236], [4.758125, 0.673792, 11.525164], [3.397488, 2.92225, 10.876512], [4.757457, 5.224061, 10.238752], [3.397488, 7.476678, 9.576461], [4.756973, 1.568011, 8.95915], [3.397488, 3.842733, 8.352698], [4.757808, 6.108868, 7.68075], [3.397488, 0.173694, 6.999467], [4.756503, 2.518995, 6.451474], [3.397488, 4.696353, 5.834049], [6.121875, 7.54955, 16.381469], [7.474984, 1.575068, 17.019473], [6.11692, 3.914482, 17.553589], [7.474984, 6.132877, 18.237567], [6.115753, 0.24257, 18.913875], [7.474984, 2.520063, 19.525064], [6.115582, 4.770052, 20.15126], [7.474984, 7.015359, 20.804849], [6.117115, 1.160389, 0.338123], [7.474984, 3.408382, 0.987923], [6.116105, 5.657168, 1.619699], [7.474984, 7.931249, 2.227889], [6.115819, 2.043785, 2.896112], [7.474984, 4.262215, 3.572259], [6.115625, 6.602211, 4.13024], [7.474984, 0.626926, 4.741746], [7.474984, 3.448706, 15.288294], [6.119991, 5.630988, 14.673532], [7.474984, 7.965896, 14.107477], [6.114494, 2.034414, 13.435337], [7.474984, 4.301997, 12.763066], [6.114466, 6.577449, 12.157254], [7.474984, 0.677077, 11.528439], [6.117804, 2.920935, 10.870888], [7.474984, 5.225798, 10.240452], [6.115506, 7.471457, 9.58881], [7.474984, 1.563568, 8.955258], [6.116674, 3.841978, 8.351105], [7.474984, 6.110297, 7.683102], [6.11645, 0.172833, 7.000393], [7.474984, 2.518417, 6.449205], [6.115892, 4.695832, 5.832964], [3.397488, 5.759234, 16.338322]]}}, {"cell": "Σ9(221) tilt boundary with one H", "site": "interstitial, with like sites only 2.72 Å apart, 2 neighbours at 1.76 Å and the next at 2.32", "energy_from_the_grain_eV": -0.687, "k_mesh": [4, 4, 2], "energy_eV": -1147081.5592650995, "stress_GPa": [[1.5155, -0.0, -0.0], [-0.0, -0.3109, 0.1287], [-0.0, 0.1287, -1.2807]], "total_site_moment_bohr_magnetons": 0.0, "start_made_by": "relaxation in the learned potential PET-OMat", "start_angstrom": {"symbols": ["Ir", "Ir", "Ir", "Ir", "Ir", "Ir", "Ir", "Ir", "Ir", "Ir", "Ir", "Ir", "Ir", "Ir", "Ir", "Ir", "Ir", "Ir", "Ir", "Ir", "Ir", "Ir", "Ir", "Ir", "Ir", "Ir", "Ir", "Ir", "Ir", "Ir", "Ir", "Ir", "Ir", "Ir", "Ir", "Ir", "Ir", "Ir", "Ir", "Ir", "Ir", "Ir", "Ir", "Ir", "Ir", "Ir", "Ir", "Ir", "Ir", "Ir", "Ir", "Ir", "Ir", "Ir", "Ir", "Ir", "Ir", "Ir", "Ir", "Ir", "Ir", "Ir", "Ir", "Ir", "Ir", "Ir", "Ir", "Ir", "Ir", "Ir", "Ir", "Ir", "Ir", "Ir", "Ir", "Ir", "Ir", "Ir", "Ir", "Ir", "Ir", "Ir", "Ir", "Ir", "Ir", "Ir", "Ir", "Ir", "Ir", "Ir", "Ir", "Ir", "Ir", "Ir", "Ir", "Ir", "H"], "cell": [[8.154992, 0.0, 0.0], [0.0, 8.154992, 0.0], [0.0, 0.0, 21.099792]], "positions": [[0.679157, 7.545983, 16.383981], [2.038447, 1.568915, 17.001881], [0.679157, 3.915361, 17.550731], [2.03821, 6.134723, 18.235451], [0.679157, 0.245505, 18.902572], [2.039057, 2.521794, 19.508974], [0.679157, 4.772267, 20.139772], [2.037611, 7.019163, 20.792819], [0.679157, 1.171114, 0.31906], [2.037677, 3.414061, 0.976372], [0.679157, 5.663424, 1.60813], [2.035475, 7.942764, 2.212603], [0.679157, 2.04983, 2.884287], [2.03834, 4.27016, 3.560769], [0.679157, 6.613556, 4.127746], [2.037427, 0.639846, 4.740919], [2.038239, 3.458628, 15.291553], [0.679157, 5.639559, 14.682972], [2.038287, 7.979264, 14.122489], [0.679157, 2.044429, 13.443223], [2.038005, 4.312802, 12.777398], [0.679157, 6.585455, 12.169505], [2.03818, 0.678772, 11.536239], [0.679157, 2.927478, 10.887436], [2.038073, 5.229608, 10.25429], [0.679157, 7.472477, 9.596787], [2.03693, 1.570293, 8.975238], [0.679157, 3.847683, 8.363511], [2.038691, 6.10831, 7.691381], [0.679157, 0.1737, 7.005276], [2.035886, 2.513096, 6.470338], [0.679157, 4.693971, 5.8321], [3.397564, 7.546109, 16.384697], [4.756653, 1.568773, 17.003176], [3.397348, 3.915002, 17.551165], [4.756653, 6.135223, 18.235898], [3.39752, 0.246326, 18.903561], [4.756653, 2.521873, 19.50941], [3.3971, 4.771113, 20.139112], [4.756653, 7.01854, 20.793027], [3.397241, 1.16533, 0.32865], [4.756653, 3.413938, 0.975155], [3.398277, 5.664017, 1.600999], [4.756653, 7.941652, 2.210985], [3.394238, 2.050018, 2.886599], [4.756653, 4.253346, 3.563431], [3.371106, 6.595732, 4.112134], [4.756653, 0.667625, 4.738161], [4.756653, 3.458209, 15.29155], [3.39741, 5.639395, 14.684158], [4.756653, 7.978584, 14.122161], [3.397133, 2.043752, 13.443832], [4.756653, 4.311573, 12.777916], [3.397064, 6.585683, 12.170352], [4.756653, 0.679624, 11.537019], [3.396756, 2.927588, 10.889427], [4.756653, 5.226751, 10.260177], [3.397252, 7.471919, 9.599757], [4.756653, 1.57089, 8.975379], [3.396478, 3.844686, 8.367923], [4.756653, 6.109295, 7.703408], [3.395476, 0.189262, 7.023244], [4.756653, 2.519749, 6.473402], [3.385253, 4.668438, 5.838307], [6.115742, 7.546109, 16.384697], [7.47486, 1.568915, 17.001881], [6.115959, 3.915002, 17.551165], [7.475096, 6.134723, 18.235451], [6.115787, 0.246326, 18.903561], [7.47425, 2.521794, 19.508974], [6.116207, 4.771113, 20.139112], [7.475696, 7.019163, 20.792819], [6.116066, 1.16533, 0.32865], [7.47563, 3.414061, 0.976372], [6.11503, 5.664017, 1.600999], [7.477832, 7.942764, 2.212603], [6.119069, 2.050018, 2.886599], [7.474967, 4.27016, 3.560769], [6.142201, 6.595732, 4.112134], [7.47588, 0.639846, 4.740919], [7.475068, 3.458628, 15.291553], [6.115897, 5.639395, 14.684158], [7.475019, 7.979264, 14.122489], [6.116174, 2.043752, 13.443832], [7.475302, 4.312802, 12.777398], [6.116243, 6.585683, 12.170352], [7.475127, 0.678772, 11.536239], [6.116551, 2.927588, 10.889427], [7.475234, 5.229608, 10.25429], [6.116055, 7.471919, 9.599757], [7.476377, 1.570293, 8.975238], [6.116829, 3.844686, 8.367923], [7.474615, 6.10831, 7.691381], [6.117831, 0.189262, 7.023244], [7.47742, 2.513096, 6.470338], [6.128054, 4.668438, 5.838307], [4.756653, 6.52722, 5.239894]]}, "relaxed_by_dft_angstrom": {"symbols": ["Ir", "Ir", "Ir", "Ir", "Ir", "Ir", "Ir", "Ir", "Ir", "Ir", "Ir", "Ir", "Ir", "Ir", "Ir", "Ir", "Ir", "Ir", "Ir", "Ir", "Ir", "Ir", "Ir", "Ir", "Ir", "Ir", "Ir", "Ir", "Ir", "Ir", "Ir", "Ir", "Ir", "Ir", "Ir", "Ir", "Ir", "Ir", "Ir", "Ir", "Ir", "Ir", "Ir", "Ir", "Ir", "Ir", "Ir", "Ir", "Ir", "Ir", "Ir", "Ir", "Ir", "Ir", "Ir", "Ir", "Ir", "Ir", "Ir", "Ir", "Ir", "Ir", "Ir", "Ir", "Ir", "Ir", "Ir", "Ir", "Ir", "Ir", "Ir", "Ir", "Ir", "Ir", "Ir", "Ir", "Ir", "Ir", "Ir", "Ir", "Ir", "Ir", "Ir", "Ir", "Ir", "Ir", "Ir", "Ir", "Ir", "Ir", "Ir", "Ir", "Ir", "Ir", "Ir", "Ir", "H"], "cell": [[8.154992, 0.0, 0.0], [0.0, 8.154992, 0.0], [0.0, 0.0, 21.099792]], "positions": [[0.679157, 7.545497, 16.38472], [2.038582, 1.568775, 17.001417], [0.679157, 3.91576, 17.550775], [2.038125, 6.132354, 18.235698], [0.679157, 0.244326, 18.902295], [2.03901, 2.520778, 19.509397], [0.679157, 4.771136, 20.140745], [2.038123, 7.018357, 20.79226], [0.679157, 1.169642, 0.318909], [2.037465, 3.410967, 0.978306], [0.679157, 5.662616, 1.605673], [2.039475, 7.941827, 2.213553], [0.679157, 2.050083, 2.886306], [2.040245, 4.272033, 3.559994], [0.679157, 6.614736, 4.120379], [2.039, 0.637912, 4.743008], [2.037897, 3.459706, 15.292593], [0.679157, 5.639654, 14.681006], [2.038139, 7.97923, 14.123673], [0.679157, 2.043593, 13.445839], [2.038203, 4.311647, 12.777847], [0.679157, 6.585597, 12.169272], [2.038495, 0.67962, 11.538637], [0.679157, 2.928213, 10.887723], [2.038274, 5.229634, 10.254162], [0.679157, 7.472573, 9.59959], [2.035728, 1.570478, 8.977196], [0.679157, 3.847549, 8.364915], [2.038765, 6.111451, 7.689086], [0.679157, 0.173471, 7.005401], [2.036813, 2.514541, 6.467772], [0.679157, 4.696079, 5.832009], [3.397178, 7.545168, 16.385929], [4.756653, 1.567572, 17.002658], [3.396465, 3.913291, 17.552116], [4.756653, 6.132117, 18.233253], [3.397445, 0.245385, 18.903676], [4.756653, 2.5213, 19.510279], [3.39737, 4.76905, 20.139101], [4.756653, 7.015889, 20.792398], [3.39651, 1.165241, 0.327483], [4.756653, 3.410823, 0.976286], [3.398855, 5.661765, 1.599285], [4.756653, 7.946674, 2.209834], [3.392944, 2.047491, 2.890088], [4.756653, 4.259632, 3.559488], [3.367068, 6.593937, 4.117899], [4.756653, 0.670201, 4.741509], [4.756653, 3.459424, 15.293757], [3.397445, 5.639086, 14.683071], [4.756653, 7.978012, 14.123408], [3.397139, 2.042702, 13.446116], [4.756653, 4.309892, 12.779121], [3.397267, 6.585662, 12.169979], [4.756653, 0.679924, 11.538455], [3.396821, 2.92716, 10.889306], [4.756653, 5.226867, 10.259688], [3.396465, 7.473178, 9.600457], [4.756653, 1.570052, 8.975927], [3.396819, 3.844915, 8.368305], [4.756653, 6.108681, 7.703724], [3.393869, 0.188483, 7.024999], [4.756653, 2.519709, 6.471652], [3.3822, 4.675096, 5.844166], [6.116129, 7.545168, 16.385929], [7.474725, 1.568775, 17.001417], [6.116842, 3.913291, 17.552116], [7.475182, 6.132354, 18.235698], [6.115861, 0.245385, 18.903676], [7.474296, 2.520778, 19.509397], [6.115936, 4.76905, 20.139101], [7.475183, 7.018357, 20.79226], [6.116797, 1.165241, 0.327483], [7.475841, 3.410967, 0.978306], [6.114452, 5.661765, 1.599285], [7.473832, 7.941827, 2.213553], [6.120362, 2.047491, 2.890088], [7.473062, 4.272033, 3.559994], [6.146239, 6.593937, 4.117899], [7.474306, 0.637912, 4.743008], [7.475409, 3.459706, 15.292593], [6.115862, 5.639086, 14.683071], [7.475168, 7.97923, 14.123673], [6.116167, 2.042702, 13.446116], [7.475104, 4.311647, 12.777847], [6.11604, 6.585662, 12.169979], [7.474812, 0.67962, 11.538637], [6.116485, 2.92716, 10.889306], [7.475033, 5.229634, 10.254162], [6.116841, 7.473178, 9.600457], [7.477579, 1.570478, 8.977196], [6.116488, 3.844915, 8.368305], [7.474541, 6.111451, 7.689086], [6.119438, 0.188483, 7.024999], [7.476494, 2.514541, 6.467772], [6.131107, 4.675096, 5.844166], [4.756653, 6.546662, 5.19235]]}}, {"cell": "clean Σ5(100) twist boundary", "k_mesh": [4, 4, 2], "energy_eV": -1194859.4701847893, "stress_GPa": [[1.1588, 0.0, -0.0], [0.0, 1.1588, -0.0], [-0.0, -0.0, -0.0754]], "total_site_moment_bohr_magnetons": 0.0, "start_made_by": "relaxation in the learned potential PET-OMat", "start_angstrom": {"symbols": ["Ir", "Ir", "Ir", "Ir", "Ir", "Ir", "Ir", "Ir", "Ir", "Ir", "Ir", "Ir", "Ir", "Ir", "Ir", "Ir", "Ir", "Ir", "Ir", "Ir", "Ir", "Ir", "Ir", "Ir", "Ir", "Ir", "Ir", "Ir", "Ir", "Ir", "Ir", "Ir", "Ir", "Ir", "Ir", "Ir", "Ir", "Ir", "Ir", "Ir", "Ir", "Ir", "Ir", "Ir", "Ir", "Ir", "Ir", "Ir", "Ir", "Ir", "Ir", "Ir", "Ir", "Ir", "Ir", "Ir", "Ir", "Ir", "Ir", "Ir", "Ir", "Ir", "Ir", "Ir", "Ir", "Ir", "Ir", "Ir", "Ir", "Ir", "Ir", "Ir", "Ir", "Ir", "Ir", "Ir", "Ir", "Ir", "Ir", "Ir", "Ir", "Ir", "Ir", "Ir", "Ir", "Ir", "Ir", "Ir", "Ir", "Ir", "Ir", "Ir", "Ir", "Ir", "Ir", "Ir", "Ir", "Ir", "Ir", "Ir"], "cell": [[8.154992, -2.718331, 0.0], [2.718331, 8.154992, 0.0], [0.0, 0.0, 19.742347]], "positions": [[7.869283, 2.595822, 15.988412], [2.447901, 2.577723, 15.988412], [2.449311, 5.312743, 15.67118], [10.605713, 5.329432, 15.988412], [7.902661, -0.125328, 15.988412], [9.24627, 3.935602, 17.812352], [3.807344, 3.971553, 17.812352], [6.508831, 1.234114, 17.812352], [1.090146, 1.235247, 17.849702], [9.263113, 1.236379, 17.812352], [10.581943, 5.308382, 0.010557], [7.881611, -0.101558, 0.010557], [7.890333, 2.572052, 0.010557], [2.471671, 2.598773, 0.010557], [2.449311, 5.312743, 0.010557], [1.090146, 1.235247, 1.913758], [9.263113, 1.236379, 1.951109], [9.24627, 3.935602, 1.951109], [3.807344, 3.971553, 1.951109], [6.508831, 1.234114, 1.951109], [2.447901, 2.577723, 3.775049], [2.449311, 5.312743, 4.09228], [5.169051, 2.611102, 3.775049], [7.902661, -0.125328, 3.775049], [7.869283, 2.595822, 3.775049], [8.715669, 2.313693, 13.646222], [2.73003, 3.424109, 13.646222], [10.323584, 4.483046, 13.646222], [7.056275, 0.1568, 13.646222], [1.090146, 1.235247, 13.963454], [2.449311, 5.312743, 11.784931], [4.635667, 3.695446, 11.822282], [6.784939, 2.062438, 11.822282], [8.987006, 0.408056, 11.822282], [8.417947, 4.211709, 11.822282], [7.087378, 0.163186, 9.88173], [1.090146, 1.235247, 9.88173], [8.684567, 2.307308, 9.88173], [2.736415, 3.393007, 9.88173], [10.317198, 4.514148, 9.88173], [8.987006, 0.408056, 7.941179], [2.981285, 1.493379, 7.941179], [2.449311, 5.312743, 7.978529], [4.635667, 3.695446, 7.941179], [6.784939, 2.062438, 7.941179], [2.73003, 3.424109, 6.117239], [10.323584, 4.483046, 6.117239], [7.056275, 0.1568, 6.117239], [1.090146, 1.235247, 5.800007], [8.715669, 2.313693, 6.117239], [2.432621, -0.122508, 15.988412], [7.884562, 5.296053, 15.988412], [5.167641, -0.123918, 15.67118], [5.169051, 2.611102, 15.988412], [5.184331, 5.311333, 15.988412], [3.809609, 1.217271, 17.812352], [6.525674, -1.465108, 17.812352], [3.7905, 6.670776, 17.812352], [6.526807, 3.953578, 17.849702], [6.544783, 6.673041, 17.812352], [5.145281, 2.590051, 0.010557], [5.163281, 5.335103, 0.010557], [2.453672, -0.146278, 0.010557], [7.908332, 5.317104, 0.010557], [5.167641, -0.123918, 0.010557], [6.526807, 3.953578, 1.913758], [6.544783, 6.673041, 1.951109], [3.809609, 1.217271, 1.951109], [6.525674, -1.465108, 1.951109], [3.7905, 6.670776, 1.951109], [7.884562, 5.296053, 3.775049], [5.167641, -0.123918, 4.09228], [10.605713, 5.329432, 3.775049], [5.184331, 5.311333, 3.775049], [2.432621, -0.122508, 3.775049], [3.279008, -0.404637, 13.646222], [8.166691, 6.14244, 13.646222], [4.886923, 1.764716, 13.646222], [4.337945, 5.593462, 13.646222], [6.526807, 3.953578, 13.963454], [5.167641, -0.123918, 11.784931], [7.353997, -1.741215, 11.822282], [4.066608, 7.499099, 11.822282], [6.268675, 5.844717, 11.822282], [2.981285, 1.493379, 11.822282], [4.369047, 5.599847, 9.88173], [6.526807, 3.953578, 9.88173], [3.247905, -0.411023, 9.88173], [8.173077, 6.111337, 9.88173], [4.880537, 1.795818, 9.88173], [6.268675, 5.844717, 7.941179], [8.417947, 4.211709, 7.941179], [5.167641, -0.123918, 7.978529], [7.353997, -1.741215, 7.941179], [4.066608, 7.499099, 7.941179], [8.166691, 6.14244, 6.117239], [4.886923, 1.764716, 6.117239], [4.337945, 5.593462, 6.117239], [6.526807, 3.953578, 5.800007], [3.279008, -0.404637, 6.117239]]}, "relaxed_by_dft_angstrom": {"symbols": ["Ir", "Ir", "Ir", "Ir", "Ir", "Ir", "Ir", "Ir", "Ir", "Ir", "Ir", "Ir", "Ir", "Ir", "Ir", "Ir", "Ir", "Ir", "Ir", "Ir", "Ir", "Ir", "Ir", "Ir", "Ir", "Ir", "Ir", "Ir", "Ir", "Ir", "Ir", "Ir", "Ir", "Ir", "Ir", "Ir", "Ir", "Ir", "Ir", "Ir", "Ir", "Ir", "Ir", "Ir", "Ir", "Ir", "Ir", "Ir", "Ir", "Ir", "Ir", "Ir", "Ir", "Ir", "Ir", "Ir", "Ir", "Ir", "Ir", "Ir", "Ir", "Ir", "Ir", "Ir", "Ir", "Ir", "Ir", "Ir", "Ir", "Ir", "Ir", "Ir", "Ir", "Ir", "Ir", "Ir", "Ir", "Ir", "Ir", "Ir", "Ir", "Ir", "Ir", "Ir", "Ir", "Ir", "Ir", "Ir", "Ir", "Ir", "Ir", "Ir", "Ir", "Ir", "Ir", "Ir", "Ir", "Ir", "Ir", "Ir"], "cell": [[8.154992, -2.718331, 0.0], [2.718331, 8.154992, 0.0], [0.0, 0.0, 19.742347]], "positions": [[7.865153, 2.603709, 15.983726], [2.440014, 2.573593, 15.983726], [2.449311, 5.312743, 15.682297], [10.6136, 5.333562, 15.983726], [7.906791, -0.133215, 15.983726], [9.245065, 3.939714, 17.816156], [3.808549, 3.967441, 17.816156], [6.512943, 1.235319, 17.816156], [1.090145, 1.235247, 17.852716], [9.259001, 1.235174, 17.816156], [10.582597, 5.306765, 0.010557], [7.879994, -0.102212, 0.010557], [7.89195, 2.572706, 0.010557], [2.471017, 2.60039, 0.010557], [2.449311, 5.312743, 0.010557], [1.090145, 1.235247, 1.910745], [9.259001, 1.235174, 1.947305], [9.245065, 3.939714, 1.947305], [3.808549, 3.967441, 1.947305], [6.512943, 1.235319, 1.947305], [2.440014, 2.573593, 3.779735], [2.449311, 5.312743, 4.081163], [5.176938, 2.615231, 3.779735], [7.906791, -0.133215, 3.779735], [7.865153, 2.603709, 3.779735], [8.723705, 2.317525, 13.650908], [2.726198, 3.432145, 13.650908], [10.327416, 4.47501, 13.650908], [7.04824, 0.152968, 13.650908], [1.090145, 1.235247, 13.952337], [2.449311, 5.312743, 11.781919], [4.632236, 3.692879, 11.818478], [6.787506, 2.059006, 11.818478], [8.984439, 0.411487, 11.818478], [8.421378, 4.214276, 11.818478], [7.088279, 0.161693, 9.88173], [1.090145, 1.235247, 9.88173], [8.683665, 2.308801, 9.88173], [2.734922, 3.392105, 9.88173], [10.318692, 4.51505, 9.88173], [8.984439, 0.411487, 7.944983], [2.984717, 1.495946, 7.944983], [2.449311, 5.312743, 7.981542], [4.632236, 3.692879, 7.944983], [6.787506, 2.059006, 7.944983], [2.726198, 3.432145, 6.112553], [10.327416, 4.47501, 6.112553], [7.04824, 0.152968, 6.112553], [1.090145, 1.235247, 5.811124], [8.723705, 2.317525, 6.112553], [2.428492, -0.114621, 15.983726], [7.876675, 5.291924, 15.983726], [5.167641, -0.123918, 15.682297], [5.176938, 2.615231, 15.983726], [5.188461, 5.303446, 15.983726], [3.808404, 1.221383, 17.816156], [6.526879, -1.46922, 17.816156], [3.794613, 6.671981, 17.816156], [6.526807, 3.953578, 17.852716], [6.540671, 6.671836, 17.816156], [5.145935, 2.588434, 0.010557], [5.161664, 5.334449, 0.010557], [2.455289, -0.145625, 0.010557], [7.907679, 5.318721, 0.010557], [5.167641, -0.123918, 0.010557], [6.526807, 3.953578, 1.910745], [6.540671, 6.671836, 1.947305], [3.808404, 1.221383, 1.947305], [6.526879, -1.46922, 1.947305], [3.794613, 6.671981, 1.947305], [7.876675, 5.291924, 3.779735], [5.167641, -0.123918, 4.081163], [10.6136, 5.333562, 3.779735], [5.188461, 5.303446, 3.779735], [2.428492, -0.114621, 3.779735], [3.287043, -0.400805, 13.650908], [8.162859, 6.150475, 13.650908], [4.890755, 1.75668, 13.650908], [4.329909, 5.58963, 13.650908], [6.526807, 3.953578, 13.952337], [5.167641, -0.123918, 11.781919], [7.350566, -1.743783, 11.818478], [4.069175, 7.495668, 11.818478], [6.266108, 5.848149, 11.818478], [2.984717, 1.495946, 11.818478], [4.369949, 5.598354, 9.88173], [6.526807, 3.953578, 9.88173], [3.247004, -0.40953, 9.88173], [8.171584, 6.110436, 9.88173], [4.88203, 1.796719, 9.88173], [6.266108, 5.848149, 7.944983], [8.421378, 4.214276, 7.944983], [5.167641, -0.123918, 7.981542], [7.350566, -1.743783, 7.944983], [4.069175, 7.495668, 7.944983], [8.162859, 6.150475, 6.112553], [4.890755, 1.75668, 6.112553], [4.329909, 5.58963, 6.112553], [6.526807, 3.953578, 5.811124], [3.287043, -0.400805, 6.112553]]}}, {"cell": "Σ5(100) twist boundary with one H", "site": "interstitial, 4 neighbours at 1.85 Å and the next at 3.17", "energy_from_the_grain_eV": -0.758, "k_mesh": [4, 4, 2], "energy_eV": -1194875.0708696505, "stress_GPa": [[0.472, 0.1148, -0.0], [0.1148, 0.7782, -0.0], [-0.0, -0.0, -0.8971]], "total_site_moment_bohr_magnetons": 0.0, "start_made_by": "relaxation in the learned potential PET-OMat", "start_angstrom": {"symbols": ["Ir", "Ir", "Ir", "Ir", "Ir", "Ir", "Ir", "Ir", "Ir", "Ir", "Ir", "Ir", "Ir", "Ir", "Ir", "Ir", "Ir", "Ir", "Ir", "Ir", "Ir", "Ir", "Ir", "Ir", "Ir", "Ir", "Ir", "Ir", "Ir", "Ir", "Ir", "Ir", "Ir", "Ir", "Ir", "Ir", "Ir", "Ir", "Ir", "Ir", "Ir", "Ir", "Ir", "Ir", "Ir", "Ir", "Ir", "Ir", "Ir", "Ir", "Ir", "Ir", "Ir", "Ir", "Ir", "Ir", "Ir", "Ir", "Ir", "Ir", "Ir", "Ir", "Ir", "Ir", "Ir", "Ir", "Ir", "Ir", "Ir", "Ir", "Ir", "Ir", "Ir", "Ir", "Ir", "Ir", "Ir", "Ir", "Ir", "Ir", "Ir", "Ir", "Ir", "Ir", "Ir", "Ir", "Ir", "Ir", "Ir", "Ir", "Ir", "Ir", "Ir", "Ir", "Ir", "Ir", "Ir", "Ir", "Ir", "Ir", "H"], "cell": [[8.154992, -2.718331, 0.0], [2.718331, 8.154992, 0.0], [0.0, 0.0, 19.742347]], "positions": [[7.865328, 2.60694, 15.989348], [2.442383, 2.577472, 15.989923], [2.452349, 5.310108, 15.686001], [10.660227, 5.329542, 16.020456], [7.909673, -0.130743, 15.989348], [9.246549, 3.937382, 17.832972], [3.810243, 3.968181, 17.825696], [6.513528, 1.237114, 17.822719], [1.096641, 1.243704, 17.86714], [9.261474, 1.239082, 17.822719], [10.583375, 5.310898, 0.019754], [7.88191, -0.098801, 0.017836], [7.893092, 2.574999, 0.017836], [2.473453, 2.604171, 0.021953], [2.450134, 5.315137, 0.018168], [1.090553, 1.239295, 1.919685], [9.260361, 1.237743, 1.954994], [9.247116, 3.941463, 1.955543], [3.809882, 3.970826, 1.957099], [6.514641, 1.238454, 1.954994], [2.440925, 2.575972, 3.786269], [2.451424, 5.315908, 4.084504], [5.179085, 2.618556, 3.786269], [7.908013, -0.130015, 3.785707], [7.866989, 2.606213, 3.785707], [8.726544, 2.319868, 13.654019], [2.727783, 3.433672, 13.653444], [10.369147, 4.4563, 13.622911], [7.048459, 0.156328, 13.654019], [1.096174, 1.241583, 13.957366], [2.45145, 5.308131, 11.776228], [4.632366, 3.69414, 11.81767], [6.788914, 2.063269, 11.820647], [8.986089, 0.412927, 11.820647], [8.419832, 4.212953, 11.810394], [7.089833, 0.165225, 9.883184], [1.091384, 1.238889, 9.882852], [8.685168, 2.310974, 9.883184], [2.736618, 3.39367, 9.879067], [10.318851, 4.517328, 9.881267], [8.986002, 0.414667, 7.946027], [2.98577, 1.49849, 7.943922], [2.449225, 5.315311, 7.981335], [4.634241, 3.69604, 7.943922], [6.789, 2.06153, 7.946027], [2.727516, 3.435746, 6.114752], [10.327827, 4.477771, 6.115585], [7.050224, 0.155914, 6.115315], [1.091954, 1.237497, 5.816516], [8.724779, 2.320283, 6.115315], [2.435944, -0.112618, 15.993422], [7.833104, 5.301648, 16.020456], [5.16766, -0.11558, 15.686001], [5.177627, 2.617056, 15.989923], [5.184066, 5.307148, 15.993422], [3.809768, 1.226348, 17.825696], [6.528453, -1.461184, 17.832972], [3.80618, 6.667464, 17.841967], [6.523369, 3.950825, 17.86714], [6.53216, 6.682056, 17.841967], [5.146557, 2.590357, 0.021953], [5.164445, 5.334946, 0.02565], [2.455565, -0.140418, 0.02565], [7.909959, 5.320292, 0.019754], [5.169876, -0.120609, 0.018168], [6.529456, 3.955233, 1.919685], [6.543223, 6.675096, 1.956381], [3.810128, 1.223703, 1.957099], [6.527886, -1.465265, 1.955543], [3.795118, 6.674425, 1.956381], [7.879042, 5.294033, 3.785436], [5.168585, -0.12138, 4.084504], [10.614289, 5.337157, 3.785436], [5.191637, 5.306254, 3.786067], [2.428374, -0.111725, 3.786067], [3.283324, -0.395078, 13.649945], [8.124185, 6.174888, 13.622911], [4.892228, 1.760857, 13.653444], [4.336686, 5.589608, 13.649945], [6.523836, 3.952946, 13.957366], [5.16856, -0.113603, 11.776228], [7.35517, -1.736757, 11.810394], [4.083155, 7.498391, 11.801399], [6.255184, 5.851129, 11.801399], [2.987645, 1.500389, 11.81767], [4.369063, 5.600073, 9.87537], [6.528625, 3.95564, 9.882852], [3.250948, -0.405546, 9.87537], [8.174482, 6.113862, 9.881267], [4.88339, 1.800858, 9.879067], [6.268211, 5.85006, 7.94464], [8.421827, 4.216558, 7.945478], [5.170784, -0.120782, 7.981335], [7.353174, -1.740362, 7.945478], [4.070129, 7.499461, 7.94464], [8.165504, 6.153418, 6.115585], [4.892494, 1.758782, 6.114752], [4.330093, 5.593435, 6.114954], [6.528056, 3.957031, 5.816516], [3.289916, -0.398906, 6.114954], [9.246666, 5.315595, 14.821684]]}, "relaxed_by_dft_angstrom": {"symbols": ["Ir", "Ir", "Ir", "Ir", "Ir", "Ir", "Ir", "Ir", "Ir", "Ir", "Ir", "Ir", "Ir", "Ir", "Ir", "Ir", "Ir", "Ir", "Ir", "Ir", "Ir", "Ir", "Ir", "Ir", "Ir", "Ir", "Ir", "Ir", "Ir", "Ir", "Ir", "Ir", "Ir", "Ir", "Ir", "Ir", "Ir", "Ir", "Ir", "Ir", "Ir", "Ir", "Ir", "Ir", "Ir", "Ir", "Ir", "Ir", "Ir", "Ir", "Ir", "Ir", "Ir", "Ir", "Ir", "Ir", "Ir", "Ir", "Ir", "Ir", "Ir", "Ir", "Ir", "Ir", "Ir", "Ir", "Ir", "Ir", "Ir", "Ir", "Ir", "Ir", "Ir", "Ir", "Ir", "Ir", "Ir", "Ir", "Ir", "Ir", "Ir", "Ir", "Ir", "Ir", "Ir", "Ir", "Ir", "Ir", "Ir", "Ir", "Ir", "Ir", "Ir", "Ir", "Ir", "Ir", "Ir", "Ir", "Ir", "Ir", "H"], "cell": [[8.154992, -2.718331, 0.0], [2.718331, 8.154992, 0.0], [0.0, 0.0, 19.742347]], "positions": [[7.865329, 2.60694, 15.989348], [2.442383, 2.577472, 15.989923], [2.452349, 5.310108, 15.686001], [10.660228, 5.329541, 16.020456], [7.909673, -0.130743, 15.989348], [9.246549, 3.937381, 17.832973], [3.810242, 3.968181, 17.825697], [6.513528, 1.237115, 17.82272], [1.096641, 1.243704, 17.86714], [9.261474, 1.239083, 17.82272], [10.583374, 5.310898, 0.019754], [7.88191, -0.098801, 0.017836], [7.893092, 2.574999, 0.017836], [2.473453, 2.604171, 0.021953], [2.450134, 5.315137, 0.018168], [1.090553, 1.239295, 1.919685], [9.260361, 1.237743, 1.954994], [9.247116, 3.941463, 1.955543], [3.809882, 3.970826, 1.957099], [6.514641, 1.238454, 1.954994], [2.440925, 2.575972, 3.786269], [2.451424, 5.315908, 4.084504], [5.179085, 2.618556, 3.786269], [7.908012, -0.130015, 3.785706], [7.866989, 2.606213, 3.785706], [8.726544, 2.319869, 13.654019], [2.727782, 3.433671, 13.653444], [10.369147, 4.4563, 13.622911], [7.048458, 0.156329, 13.654019], [1.096174, 1.241583, 13.957366], [2.45145, 5.308131, 11.776228], [4.632365, 3.69414, 11.817671], [6.788913, 2.06327, 11.820648], [8.986089, 0.412928, 11.820648], [8.419832, 4.212954, 11.810395], [7.089833, 0.165224, 9.883184], [1.091384, 1.238889, 9.882852], [8.685168, 2.310973, 9.883184], [2.736619, 3.39367, 9.879067], [10.318851, 4.517328, 9.881267], [8.986002, 0.414667, 7.946027], [2.985769, 1.498489, 7.943922], [2.449225, 5.315311, 7.981335], [4.63424, 3.696039, 7.943922], [6.789, 2.06153, 7.946027], [2.727516, 3.435746, 6.114752], [10.327828, 4.477771, 6.115585], [7.050223, 0.155914, 6.115314], [1.091954, 1.237497, 5.816516], [8.724779, 2.320283, 6.115314], [2.435944, -0.112619, 15.993422], [7.833105, 5.301648, 16.020456], [5.16766, -0.11558, 15.686001], [5.177627, 2.617056, 15.989923], [5.184066, 5.307147, 15.993422], [3.809768, 1.226348, 17.825697], [6.528453, -1.461184, 17.832973], [3.80618, 6.667464, 17.841968], [6.523369, 3.950825, 17.86714], [6.53216, 6.682056, 17.841968], [5.146557, 2.590357, 0.021953], [5.164445, 5.334946, 0.02565], [2.455565, -0.140418, 0.02565], [7.909958, 5.320292, 0.019754], [5.169876, -0.120609, 0.018168], [6.529456, 3.955233, 1.919685], [6.543223, 6.675096, 1.956381], [3.810128, 1.223703, 1.957099], [6.527886, -1.465265, 1.955543], [3.795118, 6.674425, 1.956381], [7.879043, 5.294033, 3.785436], [5.168585, -0.12138, 4.084504], [10.61429, 5.337157, 3.785436], [5.191636, 5.306254, 3.786067], [2.428373, -0.111725, 3.786067], [3.283324, -0.395079, 13.649945], [8.124185, 6.174889, 13.622911], [4.892227, 1.760857, 13.653444], [4.336686, 5.589607, 13.649945], [6.523836, 3.952946, 13.957366], [5.16856, -0.113603, 11.776228], [7.35517, -1.736756, 11.810395], [4.083156, 7.498391, 11.8014], [6.255185, 5.851129, 11.8014], [2.987645, 1.500389, 11.817671], [4.369062, 5.600074, 9.87537], [6.528625, 3.95564, 9.882852], [3.250947, -0.405545, 9.87537], [8.174482, 6.113862, 9.881267], [4.883391, 1.800858, 9.879067], [6.268211, 5.85006, 7.94464], [8.421827, 4.216559, 7.945478], [5.170784, -0.120782, 7.981335], [7.353174, -1.740361, 7.945478], [4.07013, 7.49946, 7.94464], [8.165505, 6.153418, 6.115585], [4.892494, 1.758782, 6.114752], [4.330093, 5.593435, 6.114954], [6.528056, 3.957031, 5.816516], [3.289916, -0.398906, 6.114954], [9.246666, 5.315595, 14.821684]]}}, {"cell": "Σ5(100) twist boundary with one H", "site": "interstitial, with like sites only 2.12 Å apart, 4 neighbours at 1.81–2.15 Å and the next at 2.52", "energy_from_the_grain_eV": -0.584, "k_mesh": [4, 4, 2], "energy_eV": -1194874.8981888413, "stress_GPa": [[0.6924, 0.0429, 0.0315], [0.0429, 0.6076, 0.0132], [0.0315, 0.0132, -0.7689]], "total_site_moment_bohr_magnetons": 0.0, "start_made_by": "relaxation in the learned potential PET-OMat", "start_angstrom": {"symbols": ["Ir", "Ir", "Ir", "Ir", "Ir", "Ir", "Ir", "Ir", "Ir", "Ir", "Ir", "Ir", "Ir", "Ir", "Ir", "Ir", "Ir", "Ir", "Ir", "Ir", "Ir", "Ir", "Ir", "Ir", "Ir", "Ir", "Ir", "Ir", "Ir", "Ir", "Ir", "Ir", "Ir", "Ir", "Ir", "Ir", "Ir", "Ir", "Ir", "Ir", "Ir", "Ir", "Ir", "Ir", "Ir", "Ir", "Ir", "Ir", "Ir", "Ir", "Ir", "Ir", "Ir", "Ir", "Ir", "Ir", "Ir", "Ir", "Ir", "Ir", "Ir", "Ir", "Ir", "Ir", "Ir", "Ir", "Ir", "Ir", "Ir", "Ir", "Ir", "Ir", "Ir", "Ir", "Ir", "Ir", "Ir", "Ir", "Ir", "Ir", "Ir", "Ir", "Ir", "Ir", "Ir", "Ir", "Ir", "Ir", "Ir", "Ir", "Ir", "Ir", "Ir", "Ir", "Ir", "Ir", "Ir", "Ir", "Ir", "Ir", "H"], "cell": [[8.154992, -2.718331, 0.0], [2.718331, 8.154992, 0.0], [0.0, 0.0, 19.742347]], "positions": [[7.859183, 2.605069, 15.983799], [2.433874, 2.576147, 15.981866], [2.440954, 5.316473, 15.681339], [10.607749, 5.337168, 15.982055], [7.901879, -0.131217, 15.980981], [9.240424, 3.941768, 17.812691], [3.802554, 3.970348, 17.810833], [6.505421, 1.23632, 17.811534], [1.085561, 1.238435, 17.849467], [9.25297, 1.237341, 17.812561], [10.57854, 5.311067, 0.006606], [7.875633, -0.099198, 0.007632], [7.888032, 2.575969, 0.005643], [2.466015, 2.6029, 0.008149], [2.447478, 5.315929, 0.002514], [1.085862, 1.23706, 1.908913], [9.263237, 1.244724, 1.935434], [9.239166, 3.941936, 1.937071], [3.805446, 3.968998, 1.943366], [6.505218, 1.242917, 1.936167], [2.437866, 2.576786, 3.776612], [2.444736, 5.314893, 4.087559], [5.17203, 2.618914, 3.777901], [7.893003, -0.093193, 3.751739], [7.861679, 2.608153, 3.774287], [8.710837, 2.319726, 13.651396], [2.713341, 3.435372, 13.651415], [10.313729, 4.477733, 13.6522], [7.034942, 0.155153, 13.652599], [1.078645, 1.238017, 13.950328], [2.434964, 5.316286, 11.784182], [4.617886, 3.695042, 11.822229], [6.775765, 2.061983, 11.822997], [8.971913, 0.413593, 11.821258], [8.406882, 4.217599, 11.822025], [7.074897, 0.165391, 9.885007], [1.07574, 1.238227, 9.886302], [8.669573, 2.312095, 9.887099], [2.721473, 3.395515, 9.885307], [10.30503, 4.518617, 9.884716], [8.971344, 0.41828, 7.953876], [2.971999, 1.499176, 7.952114], [2.434754, 5.3146, 7.986091], [4.617849, 3.696327, 7.950591], [6.772538, 2.06718, 7.955606], [2.71654, 3.441617, 6.113722], [10.306847, 4.458858, 6.120739], [7.017854, 0.181508, 6.126238], [1.136382, 1.235484, 5.864805], [8.703371, 2.318366, 6.115776], [2.422833, -0.111357, 15.983634], [7.871259, 5.294152, 15.982069], [5.159451, -0.121081, 15.681507], [5.170651, 2.618082, 15.981278], [5.184253, 5.306251, 15.980198], [3.803396, 1.224179, 17.814174], [6.521761, -1.466643, 17.813191], [3.789393, 6.674838, 17.811978], [6.521728, 3.955674, 17.848373], [6.5353, 6.674961, 17.812438], [5.142611, 2.590832, 0.00778], [5.159635, 5.333175, 0.001343], [2.449214, -0.142341, 0.007879], [7.902402, 5.320724, 0.006224], [5.162267, -0.121317, 0.007209], [6.521623, 3.95687, 1.907898], [6.534882, 6.672154, 1.942787], [3.802165, 1.224067, 1.944133], [6.514276, -1.46798, 1.934082], [3.80256, 6.666174, 1.930725], [7.869636, 5.296874, 3.779043], [5.150014, -0.113833, 4.085776], [10.605137, 5.296022, 3.753748], [5.183253, 5.304955, 3.778875], [2.429744, -0.116271, 3.772941], [3.273793, -0.398717, 13.65158], [8.150075, 6.15401, 13.651086], [4.877439, 1.75877, 13.651969], [4.315882, 5.592415, 13.652789], [6.515828, 3.956497, 13.95083], [5.153416, -0.120452, 11.784187], [7.336356, -1.740556, 11.820587], [4.055071, 7.498285, 11.821744], [6.252464, 5.85127, 11.821083], [2.969811, 1.497685, 11.822403], [4.35531, 5.600675, 9.887118], [6.511975, 3.956336, 9.887882], [3.231892, -0.406173, 9.886739], [8.158299, 6.114277, 9.884776], [4.86863, 1.801001, 9.88794], [6.246799, 5.85042, 7.954789], [8.404234, 4.217493, 7.951859], [5.151387, -0.120735, 7.988988], [7.33125, -1.74347, 7.954957], [4.055166, 7.494408, 7.950983], [8.135892, 6.14748, 6.124994], [4.87532, 1.76539, 6.116046], [4.319994, 5.590667, 6.113495], [6.513361, 3.957985, 5.807418], [3.278931, -0.40282, 6.115662], [7.693671, -1.464815, 4.977781]]}, "relaxed_by_dft_angstrom": {"symbols": ["Ir", "Ir", "Ir", "Ir", "Ir", "Ir", "Ir", "Ir", "Ir", "Ir", "Ir", "Ir", "Ir", "Ir", "Ir", "Ir", "Ir", "Ir", "Ir", "Ir", "Ir", "Ir", "Ir", "Ir", "Ir", "Ir", "Ir", "Ir", "Ir", "Ir", "Ir", "Ir", "Ir", "Ir", "Ir", "Ir", "Ir", "Ir", "Ir", "Ir", "Ir", "Ir", "Ir", "Ir", "Ir", "Ir", "Ir", "Ir", "Ir", "Ir", "Ir", "Ir", "Ir", "Ir", "Ir", "Ir", "Ir", "Ir", "Ir", "Ir", "Ir", "Ir", "Ir", "Ir", "Ir", "Ir", "Ir", "Ir", "Ir", "Ir", "Ir", "Ir", "Ir", "Ir", "Ir", "Ir", "Ir", "Ir", "Ir", "Ir", "Ir", "Ir", "Ir", "Ir", "Ir", "Ir", "Ir", "Ir", "Ir", "Ir", "Ir", "Ir", "Ir", "Ir", "Ir", "Ir", "Ir", "Ir", "Ir", "Ir", "H"], "cell": [[8.154992, -2.718331, 0.0], [2.718331, 8.154992, 0.0], [0.0, 0.0, 19.742347]], "positions": [[7.858548, 2.605609, 15.983453], [2.4336, 2.57759, 15.982378], [2.440768, 5.317287, 15.681759], [10.606894, 5.338158, 15.982265], [7.899126, -0.12929, 15.982264], [9.239176, 3.941841, 17.811317], [3.800607, 3.971992, 17.810293], [6.503023, 1.237284, 17.811983], [1.084345, 1.240475, 17.850017], [9.252995, 1.238599, 17.813072], [10.577069, 5.312053, 0.00534], [7.873679, -0.098394, 0.006549], [7.88598, 2.57702, 0.005135], [2.463305, 2.603918, 0.009532], [2.446202, 5.317327, 0.002315], [1.081846, 1.23779, 1.909588], [9.260463, 1.245922, 1.934874], [9.237442, 3.944449, 1.934866], [3.802582, 3.970873, 1.943661], [6.505053, 1.244974, 1.935645], [2.43592, 2.57837, 3.776803], [2.440421, 5.311623, 4.091686], [5.168374, 2.620256, 3.778518], [7.887633, -0.083775, 3.752936], [7.857225, 2.612376, 3.773967], [8.710717, 2.318746, 13.651693], [2.713621, 3.433945, 13.651974], [10.314071, 4.477032, 13.653806], [7.036182, 0.154938, 13.653022], [1.078179, 1.23804, 13.950802], [2.435588, 5.315236, 11.784028], [4.619195, 3.694433, 11.822966], [6.775671, 2.061566, 11.823407], [8.972935, 0.412121, 11.82216], [8.408242, 4.216559, 11.822267], [7.075759, 0.16411, 9.88668], [1.076255, 1.236554, 9.885842], [8.669989, 2.311145, 9.88691], [2.722532, 3.39313, 9.885545], [10.30582, 4.516839, 9.886203], [8.971693, 0.416892, 7.955448], [2.967769, 1.497128, 7.94963], [2.437364, 5.314775, 7.98719], [4.619613, 3.69532, 7.952409], [6.774554, 2.063659, 7.957534], [2.71958, 3.440635, 6.115876], [10.307005, 4.453631, 6.119369], [7.016807, 0.182889, 6.123782], [1.148341, 1.234784, 5.848604], [8.704616, 2.317268, 6.116858], [2.421838, -0.109855, 15.98318], [7.870397, 5.294979, 15.982077], [5.160164, -0.120959, 15.681899], [5.170077, 2.618319, 15.981873], [5.181237, 5.307909, 15.980975], [3.801438, 1.224499, 17.814847], [6.520129, -1.464879, 17.812653], [3.788171, 6.676655, 17.812697], [6.520665, 3.957172, 17.849131], [6.535217, 6.67654, 17.812112], [5.140064, 2.592073, 0.00742], [5.158994, 5.334147, 3.5e-05], [2.447821, -0.140974, 0.00789], [7.90068, 5.321335, 0.004979], [5.160371, -0.119697, 0.007731], [6.517753, 3.959794, 1.9066], [6.53381, 6.674835, 1.94514], [3.80139, 1.225467, 1.944838], [6.512294, -1.466615, 1.933551], [3.80082, 6.668751, 1.927225], [7.868439, 5.298709, 3.780074], [5.145912, -0.113212, 4.087815], [10.59877, 5.287034, 3.756181], [5.178012, 5.308196, 3.77894], [2.425504, -0.116154, 3.776047], [3.274341, -0.399354, 13.65243], [8.150896, 6.153093, 13.65186], [4.877988, 1.758954, 13.653], [4.317161, 5.591406, 13.652696], [6.51593, 3.95619, 13.952478], [5.154127, -0.121922, 11.784319], [7.338226, -1.740742, 11.822486], [4.054722, 7.498473, 11.823534], [6.253374, 5.850014, 11.821718], [2.971154, 1.496281, 11.822934], [4.356445, 5.600862, 9.888095], [6.511768, 3.954993, 9.888966], [3.232944, -0.406175, 9.886967], [8.158704, 6.111925, 9.885604], [4.868782, 1.799162, 9.88693], [6.25064, 5.8474, 7.955864], [8.40593, 4.215372, 7.951584], [5.154448, -0.122575, 7.990564], [7.334332, -1.744615, 7.954834], [4.056792, 7.492764, 7.954041], [8.137113, 6.145166, 6.124329], [4.878577, 1.765492, 6.118014], [4.323273, 5.588876, 6.116379], [6.514194, 3.957522, 5.802802], [3.281254, -0.406077, 6.118286], [7.733842, -1.468316, 4.95346]]}}, {"cell": "Σ5(100) twist boundary with one H", "site": "interstitial, 6 neighbours at 1.74–2.34 Å and the next at 3.27", "energy_from_the_grain_eV": -0.254, "k_mesh": [4, 4, 2], "energy_eV": -1194874.5673407544, "stress_GPa": [[0.5435, 0.003, 0.0227], [0.003, 0.5428, -0.0239], [0.0227, -0.0239, -0.8438]], "total_site_moment_bohr_magnetons": 0.0, "start_made_by": "relaxation in the learned potential PET-OMat", "start_angstrom": {"symbols": ["Ir", "Ir", "Ir", "Ir", "Ir", "Ir", "Ir", "Ir", "Ir", "Ir", "Ir", "Ir", "Ir", "Ir", "Ir", "Ir", "Ir", "Ir", "Ir", "Ir", "Ir", "Ir", "Ir", "Ir", "Ir", "Ir", "Ir", "Ir", "Ir", "Ir", "Ir", "Ir", "Ir", "Ir", "Ir", "Ir", "Ir", "Ir", "Ir", "Ir", "Ir", "Ir", "Ir", "Ir", "Ir", "Ir", "Ir", "Ir", "Ir", "Ir", "Ir", "Ir", "Ir", "Ir", "Ir", "Ir", "Ir", "Ir", "Ir", "Ir", "Ir", "Ir", "Ir", "Ir", "Ir", "Ir", "Ir", "Ir", "Ir", "Ir", "Ir", "Ir", "Ir", "Ir", "Ir", "Ir", "Ir", "Ir", "Ir", "Ir", "Ir", "Ir", "Ir", "Ir", "Ir", "Ir", "Ir", "Ir", "Ir", "Ir", "Ir", "Ir", "Ir", "Ir", "Ir", "Ir", "Ir", "Ir", "Ir", "Ir", "H"], "cell": [[8.154992, -2.718331, 0.0], [2.718331, 8.154992, 0.0], [0.0, 0.0, 19.742347]], "positions": [[7.86697, 2.604167, 15.982337], [2.441858, 2.57538, 15.981455], [2.450778, 5.315494, 15.680641], [10.616729, 5.336169, 15.981707], [7.910909, -0.132397, 15.980905], [9.249203, 3.940171, 17.810688], [3.810649, 3.970733, 17.810336], [6.514166, 1.235735, 17.810081], [1.093003, 1.237128, 17.848194], [9.261196, 1.236637, 17.812186], [10.585433, 5.309183, 0.006951], [7.883916, -0.099578, 0.006876], [7.896076, 2.577341, 0.004771], [2.475143, 2.601853, 0.006311], [2.452124, 5.31422, 0.002928], [1.093073, 1.237493, 1.889587], [9.260982, 1.244957, 1.936769], [9.244373, 3.942612, 1.936956], [3.815079, 3.967813, 1.935971], [6.517316, 1.239987, 1.937799], [2.469411, 2.607972, 3.764782], [2.451798, 5.316773, 4.098318], [5.185205, 2.61589, 3.776266], [7.883283, -0.10712, 3.766252], [7.870565, 2.609749, 3.77639], [8.723951, 2.321056, 13.651954], [2.725764, 3.436034, 13.651866], [10.326241, 4.478803, 13.651832], [7.047086, 0.156975, 13.65268], [1.090356, 1.238814, 13.949542], [2.447816, 5.317318, 11.783824], [4.631355, 3.693598, 11.82387], [6.790004, 2.063844, 11.824184], [8.984688, 0.41564, 11.821372], [8.418634, 4.221412, 11.824715], [7.087731, 0.167344, 9.887633], [1.089263, 1.239912, 9.890739], [8.68234, 2.315015, 9.888362], [2.735507, 3.396885, 9.887525], [10.316558, 4.520263, 9.887424], [8.982436, 0.423998, 7.954043], [2.990524, 1.501883, 7.953699], [2.448555, 5.318057, 7.989451], [4.633403, 3.696313, 7.951417], [6.787773, 2.065766, 7.95152], [2.733801, 3.448355, 6.1179], [10.31704, 4.469237, 6.117139], [7.035807, 0.166844, 6.116091], [1.084872, 1.244016, 5.981482], [8.718406, 2.321925, 6.115489], [2.431031, -0.112064, 15.982788], [7.880448, 5.293095, 15.981078], [5.169017, -0.120915, 15.68063], [5.178026, 2.618567, 15.981274], [5.193192, 5.306339, 15.980426], [3.811055, 1.223997, 17.812885], [6.530302, -1.467713, 17.812456], [3.797546, 6.673713, 17.811966], [6.529801, 3.955466, 17.846842], [6.54493, 6.674759, 17.810036], [5.152626, 2.589524, 0.005532], [5.163864, 5.333633, 0.004771], [2.458155, -0.144712, 0.006053], [7.908474, 5.321552, 0.004563], [5.170887, -0.122242, 0.003033], [6.530466, 3.955085, 1.905392], [6.542482, 6.669384, 1.934995], [3.820377, 1.223317, 1.93646], [6.522384, -1.466902, 1.937455], [3.796539, 6.664798, 1.936593], [7.875876, 5.296253, 3.776676], [5.170813, -0.119263, 4.098037], [10.58973, 5.308052, 3.764578], [5.190388, 5.299396, 3.776369], [2.464785, -0.142767, 3.762693], [3.285703, -0.397226, 13.65174], [8.162235, 6.155954, 13.652296], [4.889718, 1.75897, 13.652194], [4.327297, 5.593522, 13.653265], [6.527021, 3.957038, 13.949814], [5.16606, -0.119345, 11.783778], [7.348759, -1.738718, 11.821349], [4.067468, 7.499502, 11.821607], [6.261885, 5.851313, 11.824238], [2.983041, 1.498624, 11.821835], [4.369498, 5.60091, 9.888129], [6.525925, 3.958304, 9.888159], [3.245729, -0.406632, 9.887354], [8.168927, 6.114991, 9.888508], [4.88305, 1.802077, 9.888001], [6.26431, 5.850335, 7.952076], [8.417224, 4.219948, 7.951966], [5.166694, -0.118748, 7.989545], [7.341007, -1.740252, 7.953912], [4.069218, 7.49254, 7.953224], [8.161937, 6.150708, 6.114848], [4.888761, 1.766471, 6.115018], [4.333606, 5.595156, 6.113851], [6.526067, 3.958598, 5.808404], [3.297277, -0.404522, 6.118614], [1.14451, 1.200256, 4.2211]]}, "relaxed_by_dft_angstrom": {"symbols": ["Ir", "Ir", "Ir", "Ir", "Ir", "Ir", "Ir", "Ir", "Ir", "Ir", "Ir", "Ir", "Ir", "Ir", "Ir", "Ir", "Ir", "Ir", "Ir", "Ir", "Ir", "Ir", "Ir", "Ir", "Ir", "Ir", "Ir", "Ir", "Ir", "Ir", "Ir", "Ir", "Ir", "Ir", "Ir", "Ir", "Ir", "Ir", "Ir", "Ir", "Ir", "Ir", "Ir", "Ir", "Ir", "Ir", "Ir", "Ir", "Ir", "Ir", "Ir", "Ir", "Ir", "Ir", "Ir", "Ir", "Ir", "Ir", "Ir", "Ir", "Ir", "Ir", "Ir", "Ir", "Ir", "Ir", "Ir", "Ir", "Ir", "Ir", "Ir", "Ir", "Ir", "Ir", "Ir", "Ir", "Ir", "Ir", "Ir", "Ir", "Ir", "Ir", "Ir", "Ir", "Ir", "Ir", "Ir", "Ir", "Ir", "Ir", "Ir", "Ir", "Ir", "Ir", "Ir", "Ir", "Ir", "Ir", "Ir", "Ir", "H"], "cell": [[8.154992, -2.718331, 0.0], [2.718331, 8.154992, 0.0], [0.0, 0.0, 19.742347]], "positions": [[7.866064, 2.604275, 15.981839], [2.441472, 2.576303, 15.981688], [2.450985, 5.315356, 15.679466], [10.616237, 5.335465, 15.982321], [7.907961, -0.131447, 15.981811], [9.248984, 3.940171, 17.810225], [3.808767, 3.971051, 17.810553], [6.513523, 1.235786, 17.810803], [1.092098, 1.237536, 17.84836], [9.261338, 1.23717, 17.8127], [10.584244, 5.309228, 0.006364], [7.882747, -0.099874, 0.006609], [7.894362, 2.578185, 0.004888], [2.4736, 2.602043, 0.006041], [2.451181, 5.314732, 0.003431], [1.091593, 1.237906, 1.887536], [9.262072, 1.245847, 1.936887], [9.245896, 3.947283, 1.940182], [3.812128, 3.963552, 1.939216], [6.520749, 1.23844, 1.94072], [2.469823, 2.607411, 3.769806], [2.451023, 5.31606, 4.095021], [5.183806, 2.61393, 3.77582], [7.882967, -0.104942, 3.771237], [7.870137, 2.610064, 3.776319], [8.724078, 2.321702, 13.651672], [2.726493, 3.436291, 13.652895], [10.326371, 4.479331, 13.653065], [7.048427, 0.157837, 13.653231], [1.090409, 1.239074, 13.948996], [2.449267, 5.317147, 11.782645], [4.632465, 3.694051, 11.823183], [6.790341, 2.063842, 11.823396], [8.986036, 0.414878, 11.822857], [8.420541, 4.221753, 11.823515], [7.088188, 0.167692, 9.887311], [1.089652, 1.239673, 9.890142], [8.682332, 2.313166, 9.887129], [2.73609, 3.396139, 9.887209], [10.316776, 4.51999, 9.887293], [8.983579, 0.420525, 7.952878], [2.988088, 1.500967, 7.951923], [2.448972, 5.317581, 7.989916], [4.634554, 3.697947, 7.951296], [6.786477, 2.066143, 7.951502], [2.737022, 3.450734, 6.11644], [10.315015, 4.46641, 6.115627], [7.034306, 0.168815, 6.115406], [1.083976, 1.244185, 5.962121], [8.717733, 2.323326, 6.115595], [2.430567, -0.111771, 15.982229], [7.880519, 5.293536, 15.981451], [5.169176, -0.121046, 15.679497], [5.177328, 2.618383, 15.98209], [5.190891, 5.307527, 15.981704], [3.810297, 1.223105, 17.812572], [6.529011, -1.466469, 17.812855], [3.795926, 6.674265, 17.812725], [6.528871, 3.955927, 17.848617], [6.544347, 6.675916, 17.810157], [5.151531, 2.590348, 0.004871], [5.163658, 5.333171, 0.004795], [2.457092, -0.144165, 0.005938], [7.906794, 5.320851, 0.004566], [5.16986, -0.121979, 0.00348], [6.529402, 3.955398, 1.905398], [6.53733, 6.67162, 1.937948], [3.820126, 1.222046, 1.935438], [6.520447, -1.464613, 1.937261], [3.79367, 6.6645, 1.935795], [7.874421, 5.297181, 3.776254], [5.171844, -0.121538, 4.095089], [10.585701, 5.309983, 3.769788], [5.187029, 5.300187, 3.775651], [2.463386, -0.145913, 3.768052], [3.287087, -0.397263, 13.652713], [8.162474, 6.155091, 13.651987], [4.890416, 1.760793, 13.652059], [4.329747, 5.59375, 13.652363], [6.527106, 3.957569, 13.952312], [5.167486, -0.119397, 11.782645], [7.351186, -1.737731, 11.823061], [4.067168, 7.500796, 11.823086], [6.262647, 5.851938, 11.823274], [2.983606, 1.49844, 11.822884], [4.370249, 5.602889, 9.886718], [6.526411, 3.95805, 9.8878], [3.24598, -0.406627, 9.887248], [8.171156, 6.11408, 9.887246], [4.881448, 1.802069, 9.886618], [6.2662, 5.849886, 7.951918], [8.418411, 4.21817, 7.952045], [5.16676, -0.119186, 7.990056], [7.34535, -1.739479, 7.952995], [4.069002, 7.49617, 7.951937], [8.161008, 6.149173, 6.115287], [4.890825, 1.76668, 6.114734], [4.335299, 5.593501, 6.114337], [6.527033, 3.957515, 5.808519], [3.300546, -0.408228, 6.117058], [1.160499, 1.191963, 4.227404]]}}], "run_times": ["r²SCAN equation of state in the DFT code (1 atoms): 7 s on 16 vCPUs (AMD EPYC).", "vibrations with the learned potential PET-OMat (108 atoms): 88 s on 16 vCPUs (AMD EPYC).", "search for sites, and vibrations, with the learned potential PET-OMat, 4 runs (88 to 108 atoms): 163 to 308 s each on 16 vCPUs (AMD EPYC).", "r²SCAN relaxation, 15 runs (88 to 109 atoms): 23 to 773 s each on 16 vCPUs (AMD EPYC, Intel Xeon).", "search for the boundary's structure with the learned potential PET-OMat, 3 runs (88 to 100 atoms): 63 to 69 s each on 16 vCPUs (AMD EPYC)."]}